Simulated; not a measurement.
{"material": "C in Co at 750 K", "family": "solutes at the grain boundaries of liners, plugs and other chip metals", "design": {"metal": "Co", "solute": "C", "kelvin": 750}, "subject": "A solute's segregation to high-angle grain boundaries of a metal", "method": "The DFT code: r²SCAN with PAW at 420 eV and Gaussian smearing of 0.2 eV, extrapolated to none, with spin where the host is Co, and a starting spin on solutes that may keep one. One solute lies in a crystal of 96 to 128 atoms, or at one of three high-angle boundaries in a periodic bicrystal of 80 to 112. The learned potential PET-OMat (or PET-MAD, for Ti, and for O and F in Co, Mo and W) picks up to four sites at each, and DFT relaxes them. The boundaries' widths, the harmonic vibrations and the thermal expansion come from such a potential. White and Coghlan's isotherm combines the sites. Each energy is corrected, from DFT's stress, for the strain that the cell would release if the grain could swell or the boundary widen. The boundary's stiffness is the potential's.", "check_against_measurements": {"summary": "No usable free energy of one solute was found measured in any of these metals, so the checks are on others. On fourteen pairs in Cu, Ni, Al, Pt and Nb, the change between two solutes was 0.28 eV off, against 0.46 for predicting no change, and on ten in Fe it was 0.55 against 0.35, mostly since P and S were 1.1 and 0.7 eV too strong, with nearly every large change in the right direction. The measured values were about 0.6 of ours, so the error grows with the strength. Four pairs in hcp metals were checked, which is too few for a verdict. Ca and Y in Mg (−0.37 and −0.25 eV) were near the −0.32 and −0.27 that we derived from single boundaries' profiles (Mouhib 2024, whose own value from the peak is about −0.16, and Robson 2016). Co and Cr in Zr were too strong by 1.2 and 0.5 eV, against tracer diffusion's −0.07 and 0 (Corvalán Moya 2007), and the cause is unchecked. In an as-grown Ru film, which needn't be at equilibrium, one impurity that segregates in our calculation wasn't enriched at the boundaries (Wang and co-workers). Nothing checks the deepest site or the added volume, and the clean boundaries' energies, which the reports print, failed a check against hot metals, by threefold in W and Mo.", "properties": {"free energy of segregation to the boundaries": {"bar": "unchecked", "least_change_taken_as_resolved": "0.7 eV"}}, "failed": {"a clean boundary's energy": "an error in a change of 0.60 in the logarithm, against a bar of 0.30 and 0.50 for predicting no change"}}, "limits": "Three ordered boundaries stand for a polycrystal's. The sites fill independently, so solutes neither attract nor repel one another, beyond their own images 5 to 10 Å away. Whether the solute would dissolve or precipitate isn't tested. A site is set aside if the boundary rebuilds around it and stays so without the solute. In the small cell one grain can slide about 1 Å towards a solute. Such sites are kept, and their number is rough. A solute with no preference comes out near −0.05 eV, since the sites that are counted can make several monolayers. The boundaries in Ti, hcp Co and Au include twins or other boundaries of low energy, since some that are more general rebuild in the potential. r²SCAN in the DFT code gives hcp Co a fault of −75 mJ/m², against a measured 27 (Korner 1983), and magnetises Pd, which is held nonmagnetic here. The causes are unchecked. A solute with spin starts from one state in each cell, and no lower one is sought. In test cells of non-magnetic metals, of which only Cu's had a grain boundary, other starts lowered none by more than 0.13 eV, except Co in Au (0.7 eV). At the twist boundaries of Ti and hcp Co, the k-mesh lacks some of the cell's symmetry along its long axis, which the DFT code may warn of. The effect wasn't measured.", "values": [{"property": "volume that one dissolved atom adds", "value": 4.664, "unit": "Å³"}, {"property": "free energy of segregation to the boundaries", "value": -0.913, "unit": "eV"}, {"property": "segregation energy at the deepest site that was calculated", "value": -1.055, "unit": "eV"}], "free_energy_of_segregation_eV_by_kelvin": {"400": -0.912, "500": -0.909, "600": -0.908, "700": -0.911, "800": -0.916, "900": -0.924}, "report": "Co is fcc here, with a = 3.514 Å and a bulk modulus of 210 GPa, and is ferromagnetic, with 1.95 µB an atom.\nIn the grain, C (interstitial, 6 neighbours at 1.86 Å and the next at 3.07) changes the volume by +4.66 Å³, or +43% of one Co atom's. The learned potential PET-OMat relaxed that cell, and r²SCAN relaxed it further.\nThe energy to move one C from the grain to each site, without vibrations, so that a negative one attracts it. The learned potential PET-OMat picked and first relaxed these sites, and r²SCAN in the DFT code relaxed them further wherever its forces asked for that. A site's number names a place in that clean boundary, and is the same for every solute in this metal. Its count can take in other sites that are nearly alike.\n  Σ5(210) tilt, clean 1.48 J/m² at 0 K:\n    -1.05 eV, counted as 7.2 sites/nm² (interstitial, 6 neighbours at 1.88–1.95 Å and the next at 3.15)\n    -0.88 eV, counted as 7.2 sites/nm² (interstitial, 7 neighbours at 1.97–2.11 Å and the next at 2.65)\n    -0.59 eV, counted as 14.5 sites/nm² (interstitial, 6 neighbours at 1.83–1.94 Å and the next at 3.00)\n    -0.57 eV, counted as 14.5 sites/nm² (in place of one Co, 0.5 Å from site 1, with like sites only 2.18 Å apart, 7 neighbours at 1.96–2.13 Å and the next at 2.88)\n    Sites set aside, since the metal stayed rebuilt in the potential once the solute was gone: 5.\n  Σ5(310) tilt, clean 1.42 J/m² at 0 K:\n    -1.06 eV, counted as 5.1 sites/nm² (interstitial, 7 neighbours at 1.90–2.13 Å and the next at 3.29)\n    -0.80 eV, counted as 5.1 sites/nm² (interstitial, 7 neighbours at 2.01–2.10 Å and the next at 2.54)\n    -0.39 eV, counted as 10.2 sites/nm² (interstitial, 6 neighbours at 1.87–2.03 Å and the next at 2.81)\n  Σ5(100) twist, clean 1.22 J/m² at 0 K:\n    -0.81 eV, counted as 13.0 sites/nm² (interstitial, 6 neighbours at 1.93–2.03 Å and the next at 2.37)\n    -0.32 eV, counted as 6.5 sites/nm² (interstitial, 6 neighbours at 1.84–1.92 Å and the next at 3.07)\n    -0.11 eV, counted as 13.0 sites/nm² (interstitial, 6 neighbours at 1.85–1.88 Å and the next at 3.02)\n    Sites set aside, since the metal stayed rebuilt in the potential once the solute was gone: 2.\nTo the three boundaries together, at 750 K and a quarter of a monolayer, the free energy of segregation is -0.91 eV. It would be -0.88 without the vibrations and thermal expansion, which are the learned potential's, on the structures that it relaxed.", "cells": [{"cell": "clean grain", "dft_version": "0.2.0", "k_mesh": [6, 6, 6], "energy_eV": -554207.6411889852, "stress_GPa": [[0.1289, 0.0, -0.0], [0.0, 0.1289, 0.0], [-0.0, 0.0, 0.1289]], "total_site_moment_bohr_magnetons": 210.28, "start_made_by": "the ideal lattice", "start_angstrom": {"symbols": ["Co", "Co", "Co", "Co", "Co", "Co", "Co", "Co", "Co", "Co", "Co", "Co", "Co", "Co", "Co", "Co", "Co", "Co", "Co", "Co", "Co", "Co", "Co", "Co", "Co", "Co", "Co", "Co", "Co", "Co", "Co", "Co", "Co", "Co", "Co", "Co", "Co", "Co", "Co", "Co", "Co", "Co", "Co", "Co", "Co", "Co", "Co", "Co", "Co", "Co", "Co", "Co", "Co", "Co", "Co", "Co", "Co", "Co", "Co", "Co", "Co", "Co", "Co", "Co", "Co", "Co", "Co", "Co", "Co", "Co", "Co", "Co", "Co", "Co", "Co", "Co", "Co", "Co", "Co", "Co", "Co", "Co", "Co", "Co", "Co", "Co", "Co", "Co", "Co", "Co", "Co", "Co", "Co", "Co", "Co", "Co", "Co", "Co", "Co", "Co", "Co", "Co", "Co", "Co", "Co", "Co", "Co", "Co"], "cell": [[10.5414, 0.0, 0.0], [0.0, 10.5414, 0.0], [0.0, 0.0, 10.5414]], "positions": [[0.0, 0.0, 0.0], [0.0, 1.7569, 1.7569], [1.7569, 0.0, 1.7569], [1.7569, 1.7569, 0.0], [0.0, 0.0, 3.5138], [0.0, 1.7569, 5.2707], [1.7569, 0.0, 5.2707], [1.7569, 1.7569, 3.5138], [0.0, 0.0, 7.0276], [0.0, 1.7569, 8.7845], [1.7569, 0.0, 8.7845], [1.7569, 1.7569, 7.0276], [0.0, 3.5138, 0.0], [0.0, 5.2707, 1.7569], [1.7569, 3.5138, 1.7569], [1.7569, 5.2707, 0.0], [0.0, 3.5138, 3.5138], [0.0, 5.2707, 5.2707], [1.7569, 3.5138, 5.2707], [1.7569, 5.2707, 3.5138], [0.0, 3.5138, 7.0276], [0.0, 5.2707, 8.7845], [1.7569, 3.5138, 8.7845], [1.7569, 5.2707, 7.0276], [0.0, 7.0276, 0.0], [0.0, 8.7845, 1.7569], [1.7569, 7.0276, 1.7569], [1.7569, 8.7845, 0.0], [0.0, 7.0276, 3.5138], [0.0, 8.7845, 5.2707], [1.7569, 7.0276, 5.2707], [1.7569, 8.7845, 3.5138], [0.0, 7.0276, 7.0276], [0.0, 8.7845, 8.7845], [1.7569, 7.0276, 8.7845], [1.7569, 8.7845, 7.0276], [3.5138, 0.0, 0.0], [3.5138, 1.7569, 1.7569], [5.2707, 0.0, 1.7569], [5.2707, 1.7569, 0.0], [3.5138, 0.0, 3.5138], [3.5138, 1.7569, 5.2707], [5.2707, 0.0, 5.2707], [5.2707, 1.7569, 3.5138], [3.5138, 0.0, 7.0276], [3.5138, 1.7569, 8.7845], [5.2707, 0.0, 8.7845], [5.2707, 1.7569, 7.0276], [3.5138, 3.5138, 0.0], [3.5138, 5.2707, 1.7569], [5.2707, 3.5138, 1.7569], [5.2707, 5.2707, 0.0], [3.5138, 3.5138, 3.5138], [3.5138, 5.2707, 5.2707], [5.2707, 3.5138, 5.2707], [5.2707, 5.2707, 3.5138], [3.5138, 3.5138, 7.0276], [3.5138, 5.2707, 8.7845], [5.2707, 3.5138, 8.7845], [5.2707, 5.2707, 7.0276], [3.5138, 7.0276, 0.0], [3.5138, 8.7845, 1.7569], [5.2707, 7.0276, 1.7569], [5.2707, 8.7845, 0.0], [3.5138, 7.0276, 3.5138], [3.5138, 8.7845, 5.2707], [5.2707, 7.0276, 5.2707], [5.2707, 8.7845, 3.5138], [3.5138, 7.0276, 7.0276], [3.5138, 8.7845, 8.7845], [5.2707, 7.0276, 8.7845], [5.2707, 8.7845, 7.0276], [7.0276, 0.0, 0.0], [7.0276, 1.7569, 1.7569], [8.7845, 0.0, 1.7569], [8.7845, 1.7569, 0.0], [7.0276, 0.0, 3.5138], [7.0276, 1.7569, 5.2707], [8.7845, 0.0, 5.2707], [8.7845, 1.7569, 3.5138], [7.0276, 0.0, 7.0276], [7.0276, 1.7569, 8.7845], [8.7845, 0.0, 8.7845], [8.7845, 1.7569, 7.0276], [7.0276, 3.5138, 0.0], [7.0276, 5.2707, 1.7569], [8.7845, 3.5138, 1.7569], [8.7845, 5.2707, 0.0], [7.0276, 3.5138, 3.5138], [7.0276, 5.2707, 5.2707], [8.7845, 3.5138, 5.2707], [8.7845, 5.2707, 3.5138], [7.0276, 3.5138, 7.0276], [7.0276, 5.2707, 8.7845], [8.7845, 3.5138, 8.7845], [8.7845, 5.2707, 7.0276], [7.0276, 7.0276, 0.0], [7.0276, 8.7845, 1.7569], [8.7845, 7.0276, 1.7569], [8.7845, 8.7845, 0.0], [7.0276, 7.0276, 3.5138], [7.0276, 8.7845, 5.2707], [8.7845, 7.0276, 5.2707], [8.7845, 8.7845, 3.5138], [7.0276, 7.0276, 7.0276], [7.0276, 8.7845, 8.7845], [8.7845, 7.0276, 8.7845], [8.7845, 8.7845, 7.0276]]}, "relaxed_by_dft_angstrom": {"symbols": ["Co", "Co", "Co", "Co", "Co", "Co", "Co", "Co", "Co", "Co", "Co", "Co", "Co", "Co", "Co", "Co", "Co", "Co", "Co", "Co", "Co", "Co", "Co", "Co", "Co", "Co", "Co", "Co", "Co", "Co", "Co", "Co", "Co", "Co", "Co", "Co", "Co", "Co", "Co", "Co", "Co", "Co", "Co", "Co", "Co", "Co", "Co", "Co", "Co", "Co", "Co", "Co", "Co", "Co", "Co", "Co", "Co", "Co", "Co", "Co", "Co", "Co", "Co", "Co", "Co", "Co", "Co", "Co", "Co", "Co", "Co", "Co", "Co", "Co", "Co", "Co", "Co", "Co", "Co", "Co", "Co", "Co", "Co", "Co", "Co", "Co", "Co", "Co", "Co", "Co", "Co", "Co", "Co", "Co", "Co", "Co", "Co", "Co", "Co", "Co", "Co", "Co", "Co", "Co", "Co", "Co", "Co", "Co"], "cell": [[10.5414, 0.0, 0.0], [0.0, 10.5414, 0.0], [0.0, 0.0, 10.5414]], "positions": [[0.0, 0.0, 0.0], [0.0, 1.7569, 1.7569], [1.7569, 0.0, 1.7569], [1.7569, 1.7569, 0.0], [0.0, 0.0, 3.5138], [0.0, 1.7569, 5.2707], [1.7569, 0.0, 5.2707], [1.7569, 1.7569, 3.5138], [0.0, 0.0, 7.0276], [0.0, 1.7569, 8.7845], [1.7569, 0.0, 8.7845], [1.7569, 1.7569, 7.0276], [0.0, 3.5138, 0.0], [0.0, 5.2707, 1.7569], [1.7569, 3.5138, 1.7569], [1.7569, 5.2707, 0.0], [0.0, 3.5138, 3.5138], [0.0, 5.2707, 5.2707], [1.7569, 3.5138, 5.2707], [1.7569, 5.2707, 3.5138], [0.0, 3.5138, 7.0276], [0.0, 5.2707, 8.7845], [1.7569, 3.5138, 8.7845], [1.7569, 5.2707, 7.0276], [0.0, 7.0276, 0.0], [0.0, 8.7845, 1.7569], [1.7569, 7.0276, 1.7569], [1.7569, 8.7845, 0.0], [0.0, 7.0276, 3.5138], [0.0, 8.7845, 5.2707], [1.7569, 7.0276, 5.2707], [1.7569, 8.7845, 3.5138], [0.0, 7.0276, 7.0276], [0.0, 8.7845, 8.7845], [1.7569, 7.0276, 8.7845], [1.7569, 8.7845, 7.0276], [3.5138, 0.0, 0.0], [3.5138, 1.7569, 1.7569], [5.2707, 0.0, 1.7569], [5.2707, 1.7569, 0.0], [3.5138, 0.0, 3.5138], [3.5138, 1.7569, 5.2707], [5.2707, 0.0, 5.2707], [5.2707, 1.7569, 3.5138], [3.5138, 0.0, 7.0276], [3.5138, 1.7569, 8.7845], [5.2707, 0.0, 8.7845], [5.2707, 1.7569, 7.0276], [3.5138, 3.5138, 0.0], [3.5138, 5.2707, 1.7569], [5.2707, 3.5138, 1.7569], [5.2707, 5.2707, 0.0], [3.5138, 3.5138, 3.5138], [3.5138, 5.2707, 5.2707], [5.2707, 3.5138, 5.2707], [5.2707, 5.2707, 3.5138], [3.5138, 3.5138, 7.0276], [3.5138, 5.2707, 8.7845], [5.2707, 3.5138, 8.7845], [5.2707, 5.2707, 7.0276], [3.5138, 7.0276, 0.0], [3.5138, 8.7845, 1.7569], [5.2707, 7.0276, 1.7569], [5.2707, 8.7845, 0.0], [3.5138, 7.0276, 3.5138], [3.5138, 8.7845, 5.2707], [5.2707, 7.0276, 5.2707], [5.2707, 8.7845, 3.5138], [3.5138, 7.0276, 7.0276], [3.5138, 8.7845, 8.7845], [5.2707, 7.0276, 8.7845], [5.2707, 8.7845, 7.0276], [7.0276, 0.0, 0.0], [7.0276, 1.7569, 1.7569], [8.7845, 0.0, 1.7569], [8.7845, 1.7569, 0.0], [7.0276, 0.0, 3.5138], [7.0276, 1.7569, 5.2707], [8.7845, 0.0, 5.2707], [8.7845, 1.7569, 3.5138], [7.0276, 0.0, 7.0276], [7.0276, 1.7569, 8.7845], [8.7845, 0.0, 8.7845], [8.7845, 1.7569, 7.0276], [7.0276, 3.5138, 0.0], [7.0276, 5.2707, 1.7569], [8.7845, 3.5138, 1.7569], [8.7845, 5.2707, 0.0], [7.0276, 3.5138, 3.5138], [7.0276, 5.2707, 5.2707], [8.7845, 3.5138, 5.2707], [8.7845, 5.2707, 3.5138], [7.0276, 3.5138, 7.0276], [7.0276, 5.2707, 8.7845], [8.7845, 3.5138, 8.7845], [8.7845, 5.2707, 7.0276], [7.0276, 7.0276, 0.0], [7.0276, 8.7845, 1.7569], [8.7845, 7.0276, 1.7569], [8.7845, 8.7845, 0.0], [7.0276, 7.0276, 3.5138], [7.0276, 8.7845, 5.2707], [8.7845, 7.0276, 5.2707], [8.7845, 8.7845, 3.5138], [7.0276, 7.0276, 7.0276], [7.0276, 8.7845, 8.7845], [8.7845, 7.0276, 8.7845], [8.7845, 8.7845, 7.0276]]}}, {"cell": "grain with one C", "site": "interstitial, 6 neighbours at 1.86 Å and the next at 3.07", "energy_from_the_grain_eV": 0.0, "dft_version": "0.2.0", "k_mesh": [6, 6, 6], "energy_eV": -554457.5821147182, "stress_GPa": [[-0.7068, 0.0, -0.0], [0.0, -0.7068, 0.0], [-0.0, 0.0, -0.7068]], "total_site_moment_bohr_magnetons": 207.63, "start_made_by": "relaxation in the learned potential PET-OMat", "start_angstrom": {"symbols": ["Co", "Co", "Co", "Co", "Co", "Co", "Co", "Co", "Co", "Co", "Co", "Co", "Co", "Co", "Co", "Co", "Co", "Co", "Co", "Co", "Co", "Co", "Co", "Co", "Co", "Co", "Co", "Co", "Co", "Co", "Co", "Co", "Co", "Co", "Co", "Co", "Co", "Co", "Co", "Co", "Co", "Co", "Co", "Co", "Co", "Co", "Co", "Co", "Co", "Co", "Co", "Co", "Co", "Co", "Co", "Co", "Co", "Co", "Co", "Co", "Co", "Co", "Co", "Co", "Co", "Co", "Co", "Co", "Co", "Co", "Co", "Co", "Co", "Co", "Co", "Co", "Co", "Co", "Co", "Co", "Co", "Co", "Co", "Co", "Co", "Co", "Co", "Co", "Co", "Co", "Co", "Co", "Co", "Co", "Co", "Co", "Co", "Co", "Co", "Co", "Co", "Co", "Co", "Co", "Co", "Co", "Co", "Co", "C"], "cell": [[10.5414, 0.0, 0.0], [0.0, 10.5414, 0.0], [0.0, 0.0, 10.5414]], "positions": [[-0.099671, 0.002831, 0.005463], [-0.023315, 1.784405, 1.787037], [1.758259, 0.002831, 1.863393], [1.758259, 1.860761, 0.005463], [-0.010562, 0.002831, 3.528308], [-0.001004, 1.762094, 5.276163], [1.758259, 0.002831, 5.276163], [1.758259, 1.771652, 3.528308], [-0.010562, 0.002831, 7.024018], [-0.023315, 1.784405, 8.765289], [1.758259, 0.002831, 8.688933], [1.758259, 1.771652, 7.024018], [-0.010562, 3.525676, 0.005463], [-0.001004, 5.273531, 1.764727], [1.758259, 3.525676, 1.774284], [1.758259, 5.273531, 0.005463], [-0.002332, 3.522299, 3.524931], [-0.002487, 5.273531, 5.276163], [1.758259, 3.524961, 5.276163], [1.758259, 5.273531, 3.527593], [-0.002332, 3.522299, 7.027395], [-0.001004, 5.273531, 8.7876], [1.758259, 3.525676, 8.778042], [1.758259, 5.273531, 7.024734], [-0.010562, 7.021386, 0.005463], [-0.023315, 8.762657, 1.787037], [1.758259, 7.021386, 1.774284], [1.758259, 8.686301, 0.005463], [-0.002332, 7.024763, 3.524931], [-0.001004, 8.784968, 5.276163], [1.758259, 7.022101, 5.276163], [1.758259, 8.77541, 3.528308], [-0.002332, 7.024763, 7.027395], [-0.023315, 8.762657, 8.765289], [1.758259, 7.021386, 8.778042], [1.758259, 8.77541, 7.024018], [3.616189, 0.002831, 0.005463], [3.539833, 1.784405, 1.787037], [5.281104, 0.002831, 1.774284], [5.281104, 1.771652, 0.005463], [3.52708, 0.002831, 3.528308], [3.517522, 1.762094, 5.276163], [5.280389, 0.002831, 5.276163], [5.277727, 1.763422, 3.524931], [3.52708, 0.002831, 7.024018], [3.539833, 1.784405, 8.765289], [5.281104, 0.002831, 8.778042], [5.277727, 1.763422, 7.027395], [3.52708, 3.525676, 0.005463], [3.517522, 5.273531, 1.764727], [5.277727, 3.522299, 1.766055], [5.280389, 5.273531, 0.005463], [3.51885, 3.522299, 3.524931], [3.519005, 5.273531, 5.276163], [5.274811, 3.519383, 5.276163], [5.274811, 5.273531, 3.522015], [3.51885, 3.522299, 7.027395], [3.517522, 5.273531, 8.7876], [5.277727, 3.522299, 8.786272], [5.274811, 5.273531, 7.030311], [3.52708, 7.021386, 0.005463], [3.539833, 8.762657, 1.787037], [5.277727, 7.024763, 1.766055], [5.281104, 8.77541, 0.005463], [3.51885, 7.024763, 3.524931], [3.517522, 8.784968, 5.276163], [5.274811, 7.027679, 5.276163], [5.277727, 8.78364, 3.524931], [3.51885, 7.024763, 7.027395], [3.539833, 8.762657, 8.765289], [5.277727, 7.024763, 8.786272], [5.277727, 8.78364, 7.027395], [7.028959, 0.002831, 0.005463], [7.028959, 1.762094, 1.764727], [8.776814, 0.002831, 1.774284], [8.776814, 1.771652, 0.005463], [7.028959, 0.002831, 3.527593], [7.028959, 1.763577, 5.276163], [8.777529, 0.002831, 5.276163], [8.780191, 1.763422, 3.524931], [7.028959, 0.002831, 7.024734], [7.028959, 1.762094, 8.7876], [8.776814, 0.002831, 8.778042], [8.780191, 1.763422, 7.027395], [7.028959, 3.524961, 0.005463], [7.028959, 5.273531, 1.766209], [8.780191, 3.522299, 1.766055], [8.777529, 5.273531, 0.005463], [7.028959, 3.519383, 3.522015], [7.028959, 5.273531, 5.276163], [8.783107, 3.519383, 5.276163], [8.783107, 5.273531, 3.522015], [7.028959, 3.519383, 7.030311], [7.028959, 5.273531, 8.786117], [8.780191, 3.522299, 8.786272], [8.783107, 5.273531, 7.030311], [7.028959, 7.022101, 0.005463], [7.028959, 8.784968, 1.764727], [8.780191, 7.024763, 1.766055], [8.776814, 8.77541, 0.005463], [7.028959, 7.027679, 3.522015], [7.028959, 8.783485, 5.276163], [8.783107, 7.027679, 5.276163], [8.780191, 8.78364, 3.524931], [7.028959, 7.027679, 7.030311], [7.028959, 8.784968, 8.7876], [8.780191, 7.024763, 8.786272], [8.780191, 8.78364, 7.027395], [1.758259, 0.002831, 0.005463]]}, "relaxed_by_dft_angstrom": {"symbols": ["Co", "Co", "Co", "Co", "Co", "Co", "Co", "Co", "Co", "Co", "Co", "Co", "Co", "Co", "Co", "Co", "Co", "Co", "Co", "Co", "Co", "Co", "Co", "Co", "Co", "Co", "Co", "Co", "Co", "Co", "Co", "Co", "Co", "Co", "Co", "Co", "Co", "Co", "Co", "Co", "Co", "Co", "Co", "Co", "Co", "Co", "Co", "Co", "Co", "Co", "Co", "Co", "Co", "Co", "Co", "Co", "Co", "Co", "Co", "Co", "Co", "Co", "Co", "Co", "Co", "Co", "Co", "Co", "Co", "Co", "Co", "Co", "Co", "Co", "Co", "Co", "Co", "Co", "Co", "Co", "Co", "Co", "Co", "Co", "Co", "Co", "Co", "Co", "Co", "Co", "Co", "Co", "Co", "Co", "Co", "Co", "Co", "Co", "Co", "Co", "Co", "Co", "Co", "Co", "Co", "Co", "Co", "Co", "C"], "cell": [[10.5414, 0.0, 0.0], [0.0, 10.5414, 0.0], [0.0, 0.0, 10.5414]], "positions": [[-0.100835, 0.002831, 0.005463], [-0.012449, 1.773539, 1.776171], [1.758259, 0.002831, 1.864557], [1.758259, 1.861925, 0.005463], [-0.00967, 0.002831, 3.531362], [-0.00173, 1.76282, 5.276163], [1.758259, 0.002831, 5.276163], [1.758259, 1.77076, 3.531362], [-0.00967, 0.002831, 7.020964], [-0.012449, 1.773539, 8.776155], [1.758259, 0.002831, 8.687769], [1.758259, 1.77076, 7.020964], [-0.00967, 3.52873, 0.005463], [-0.00173, 5.273531, 1.765452], [1.758259, 3.52873, 1.773392], [1.758259, 5.273531, 0.005463], [-0.001614, 3.520037, 3.522669], [-0.005225, 5.273531, 5.276163], [1.758259, 3.525425, 5.276163], [1.758259, 5.273531, 3.528057], [-0.001614, 3.520037, 7.029657], [-0.00173, 5.273531, 8.786875], [1.758259, 3.52873, 8.778934], [1.758259, 5.273531, 7.024269], [-0.00967, 7.018332, 0.005463], [-0.012449, 8.773523, 1.776171], [1.758259, 7.018332, 1.773392], [1.758259, 8.685137, 0.005463], [-0.001614, 7.027025, 3.522669], [-0.00173, 8.784242, 5.276163], [1.758259, 7.021637, 5.276163], [1.758259, 8.776302, 3.531362], [-0.001614, 7.027025, 7.029657], [-0.012449, 8.773523, 8.776155], [1.758259, 7.018332, 8.778934], [1.758259, 8.776302, 7.020964], [3.617353, 0.002831, 0.005463], [3.528967, 1.773539, 1.776171], [5.284158, 0.002831, 1.773392], [5.284158, 1.77076, 0.005463], [3.526188, 0.002831, 3.531362], [3.518248, 1.76282, 5.276163], [5.280853, 0.002831, 5.276163], [5.275465, 1.762704, 3.522669], [3.526188, 0.002831, 7.020964], [3.528967, 1.773539, 8.776155], [5.284158, 0.002831, 8.778934], [5.275465, 1.762704, 7.029657], [3.526188, 3.52873, 0.005463], [3.518248, 5.273531, 1.765452], [5.275465, 3.520037, 1.765336], [5.280853, 5.273531, 0.005463], [3.518132, 3.520037, 3.522669], [3.521743, 5.273531, 5.276163], [5.274208, 3.51878, 5.276163], [5.274208, 5.273531, 3.521413], [3.518132, 3.520037, 7.029657], [3.518248, 5.273531, 8.786875], [5.275465, 3.520037, 8.78699], [5.274208, 5.273531, 7.030914], [3.526188, 7.018332, 0.005463], [3.528967, 8.773523, 1.776171], [5.275465, 7.027025, 1.765336], [5.284158, 8.776302, 0.005463], [3.518132, 7.027025, 3.522669], [3.518248, 8.784242, 5.276163], [5.274208, 7.028282, 5.276163], [5.275465, 8.784358, 3.522669], [3.518132, 7.027025, 7.029657], [3.528967, 8.773523, 8.776155], [5.275465, 7.027025, 8.78699], [5.275465, 8.784358, 7.029657], [7.028959, 0.002831, 0.005463], [7.028959, 1.76282, 1.765452], [8.77376, 0.002831, 1.773392], [8.77376, 1.77076, 0.005463], [7.028959, 0.002831, 3.528057], [7.028959, 1.766315, 5.276163], [8.777065, 0.002831, 5.276163], [8.782453, 1.762704, 3.522669], [7.028959, 0.002831, 7.024269], [7.028959, 1.76282, 8.786875], [8.77376, 0.002831, 8.778934], [8.782453, 1.762704, 7.029657], [7.028959, 3.525425, 0.005463], [7.028959, 5.273531, 1.768948], [8.782453, 3.520037, 1.765336], [8.777065, 5.273531, 0.005463], [7.028959, 3.51878, 3.521413], [7.028959, 5.273531, 5.276163], [8.78371, 3.51878, 5.276163], [8.78371, 5.273531, 3.521413], [7.028959, 3.51878, 7.030914], [7.028959, 5.273531, 8.783379], [8.782453, 3.520037, 8.78699], [8.78371, 5.273531, 7.030914], [7.028959, 7.021637, 0.005463], [7.028959, 8.784242, 1.765452], [8.782453, 7.027025, 1.765336], [8.77376, 8.776302, 0.005463], [7.028959, 7.028282, 3.521413], [7.028959, 8.780747, 5.276163], [8.78371, 7.028282, 5.276163], [8.782453, 8.784358, 3.522669], [7.028959, 7.028282, 7.030914], [7.028959, 8.784242, 8.786875], [8.782453, 7.027025, 8.78699], [8.782453, 8.784358, 7.029657], [1.758259, 0.002831, 0.005463]]}}, {"cell": "clean Σ5(210) tilt boundary", "dft_version": "0.2.0", "k_mesh": [5, 4, 2], "energy_eV": -451566.4246210194, "stress_GPa": [[1.6314, -0.0106, 0.0351], [-0.0106, 3.216, 0.0229], [0.0351, 0.0229, 0.1059]], "total_site_moment_bohr_magnetons": 171.86, "start_made_by": "relaxation in the learned potential PET-OMat", "start_angstrom": {"symbols": ["Co", "Co", "Co", "Co", "Co", "Co", "Co", "Co", "Co", "Co", "Co", "Co", "Co", "Co", "Co", "Co", "Co", "Co", "Co", "Co", "Co", "Co", "Co", "Co", "Co", "Co", "Co", "Co", "Co", "Co", "Co", "Co", "Co", "Co", "Co", "Co", "Co", "Co", "Co", "Co", "Co", "Co", "Co", "Co", "Co", "Co", "Co", "Co", "Co", "Co", "Co", "Co", "Co", "Co", "Co", "Co", "Co", "Co", "Co", "Co", "Co", "Co", "Co", "Co", "Co", "Co", "Co", "Co", "Co", "Co", "Co", "Co", "Co", "Co", "Co", "Co", "Co", "Co", "Co", "Co", "Co", "Co", "Co", "Co", "Co", "Co", "Co", "Co"], "cell": [[7.0276, 0.0, 0.0], [0.0, 7.857096, -0.0], [-1.7569, -0.78571, 17.805987]], "positions": [[1.753147, 3.133728, 14.070207], [3.510207, 4.693011, 14.590036], [1.753363, 6.259583, 15.442981], [1.753302, 3.944539, 16.295298], [3.510115, 5.486709, 17.005949], [5.267083, -0.78548, 17.817278], [1.753352, 1.585137, 0.82262], [3.510165, 3.127307, 1.533271], [3.510104, 0.812263, 2.385587], [1.75326, 2.378835, 3.238532], [3.510319, 3.938118, 3.758361], [1.752694, 5.520577, 12.975297], [1.753119, 3.137698, 11.877654], [3.509909, 4.696283, 11.354159], [3.509965, 2.325697, 10.513047], [1.753144, 3.947771, 9.649158], [1.753283, 1.571649, 8.914284], [3.510322, 3.124075, 8.17941], [1.753502, 4.74615, 7.315522], [1.753558, 2.375563, 6.474409], [3.510348, 3.934149, 5.950914], [3.510773, 1.551269, 4.853271], [3.510047, 7.062276, 14.070207], [5.267107, 0.764463, 14.590036], [3.510263, 2.331036, 15.442981], [3.510202, 0.015991, 16.295298], [5.267015, 1.558161, 17.005949], [-0.003617, 3.143068, 17.817278], [3.510252, 5.513685, 0.82262], [5.267065, 7.055855, 1.533271], [5.267004, 4.740811, 2.385587], [3.51016, 6.307383, 3.238532], [5.267219, 0.00957, 3.758361], [3.509594, 1.59203, 12.975297], [3.510019, 7.066245, 11.877654], [5.266809, 0.767735, 11.354159], [5.266865, 6.254244, 10.513047], [3.510044, 0.019223, 9.649158], [3.510183, 5.500197, 8.914284], [5.267222, 7.052623, 8.17941], [3.510402, 0.817602, 7.315522], [3.510458, 6.304111, 6.474409], [5.267248, 0.005601, 5.950914], [5.267673, 5.479817, 4.853271], [5.266947, 3.133728, 14.070207], [-0.003593, 4.693011, 14.590036], [5.267163, 6.259583, 15.442981], [5.267102, 3.944539, 16.295298], [-0.003685, 5.486709, 17.005949], [1.753283, -0.78548, 17.817278], [5.267152, 1.585137, 0.82262], [-0.003635, 3.127307, 1.533271], [-0.003696, 0.812263, 2.385587], [5.26706, 2.378835, 3.238532], [-0.003481, 3.938118, 3.758361], [5.266494, 5.520577, 12.975297], [5.266919, 3.137698, 11.877654], [-0.003891, 4.696283, 11.354159], [-0.003835, 2.325697, 10.513047], [5.266944, 3.947771, 9.649158], [5.267083, 1.571649, 8.914284], [-0.003478, 3.124075, 8.17941], [5.267302, 4.74615, 7.315522], [5.267358, 2.375563, 6.474409], [-0.003452, 3.934149, 5.950914], [-0.003027, 1.551269, 4.853271], [-0.003753, 7.062276, 14.070207], [1.753307, 0.764463, 14.590036], [-0.003537, 2.331036, 15.442981], [-0.003598, 0.015991, 16.295298], [1.753215, 1.558161, 17.005949], [3.510183, 3.143068, 17.817278], [-0.003548, 5.513685, 0.82262], [1.753265, 7.055855, 1.533271], [1.753204, 4.740811, 2.385587], [-0.00364, 6.307383, 3.238532], [1.753419, 0.00957, 3.758361], [-0.004206, 1.59203, 12.975297], [-0.003781, 7.066245, 11.877654], [1.753009, 0.767735, 11.354159], [1.753065, 6.254244, 10.513047], [-0.003756, 0.019223, 9.649158], [-0.003617, 5.500197, 8.914284], [1.753422, 7.052623, 8.17941], [-0.003398, 0.817602, 7.315522], [-0.003342, 6.304111, 6.474409], [1.753448, 0.005601, 5.950914], [1.753873, 5.479817, 4.853271]]}, "relaxed_by_dft_angstrom": {"symbols": ["Co", "Co", "Co", "Co", "Co", "Co", "Co", "Co", "Co", "Co", "Co", "Co", "Co", "Co", "Co", "Co", "Co", "Co", "Co", "Co", "Co", "Co", "Co", "Co", "Co", "Co", "Co", "Co", "Co", "Co", "Co", "Co", "Co", "Co", "Co", "Co", "Co", "Co", "Co", "Co", "Co", "Co", "Co", "Co", "Co", "Co", "Co", "Co", "Co", "Co", "Co", "Co", "Co", "Co", "Co", "Co", "Co", "Co", "Co", "Co", "Co", "Co", "Co", "Co", "Co", "Co", "Co", "Co", "Co", "Co", "Co", "Co", "Co", "Co", "Co", "Co", "Co", "Co", "Co", "Co", "Co", "Co", "Co", "Co", "Co", "Co", "Co", "Co"], "cell": [[7.0276, 0.0, 0.0], [0.0, 7.857096, 0.0], [-1.7569, -0.78571, 17.805987]], "positions": [[1.753403, 3.126752, 14.063715], [3.510309, 4.68473, 14.605615], [1.753304, 6.254845, 15.459917], [1.75337, 3.94184, 16.287407], [3.510266, 5.491234, 17.007361], [5.267083, -0.78548, 17.817278], [1.753201, 1.580612, 0.821207], [3.510097, 3.130007, 1.541161], [3.510163, 0.817001, 2.368651], [1.753158, 2.387116, 3.222953], [3.510063, 3.945094, 3.764853], [1.753025, 5.52484, 12.976732], [1.752983, 3.131037, 11.879602], [3.509924, 4.687573, 11.351225], [3.509956, 2.321942, 10.498071], [1.753191, 3.946679, 9.653115], [1.753283, 1.571649, 8.914284], [3.510276, 3.125167, 8.175454], [1.753511, 4.749904, 7.330497], [1.753543, 2.384273, 6.477343], [3.510484, 3.940809, 5.948966], [3.510442, 1.547006, 4.851836], [3.510303, 7.0553, 14.063715], [5.267209, 0.756182, 14.605615], [3.510204, 2.326297, 15.459917], [3.51027, 0.013292, 16.287407], [5.267166, 1.562686, 17.007361], [-0.003617, 3.143068, 17.817278], [3.510101, 5.50916, 0.821207], [5.266997, 7.058555, 1.541161], [5.267063, 4.745549, 2.368651], [3.510058, 6.315664, 3.222953], [5.266963, 0.016546, 3.764853], [3.509925, 1.596292, 12.976732], [3.509883, 7.059585, 11.879602], [5.266824, 0.759025, 11.351225], [5.266856, 6.25049, 10.498071], [3.510091, 0.018131, 9.653115], [3.510183, 5.500197, 8.914284], [5.267176, 7.053715, 8.175454], [3.510411, 0.821356, 7.330497], [3.510443, 6.312821, 6.477343], [5.267384, 0.012261, 5.948966], [5.267342, 5.475554, 4.851836], [5.267203, 3.126752, 14.063715], [-0.003491, 4.68473, 14.605615], [5.267104, 6.254845, 15.459917], [5.26717, 3.94184, 16.287407], [-0.003534, 5.491234, 17.007361], [1.753283, -0.78548, 17.817278], [5.267001, 1.580612, 0.821207], [-0.003703, 3.130007, 1.541161], [-0.003637, 0.817001, 2.368651], [5.266958, 2.387116, 3.222953], [-0.003737, 3.945094, 3.764853], [5.266825, 5.52484, 12.976732], [5.266783, 3.131037, 11.879602], [-0.003876, 4.687573, 11.351225], [-0.003844, 2.321942, 10.498071], [5.266991, 3.946679, 9.653115], [5.267083, 1.571649, 8.914284], [-0.003524, 3.125167, 8.175454], [5.267311, 4.749904, 7.330497], [5.267343, 2.384273, 6.477343], [-0.003316, 3.940809, 5.948966], [-0.003358, 1.547006, 4.851836], [-0.003497, 7.0553, 14.063715], [1.753409, 0.756182, 14.605615], [-0.003596, 2.326297, 15.459917], [-0.00353, 0.013292, 16.287407], [1.753366, 1.562686, 17.007361], [3.510183, 3.143068, 17.817278], [-0.003699, 5.50916, 0.821207], [1.753197, 7.058555, 1.541161], [1.753263, 4.745549, 2.368651], [-0.003742, 6.315664, 3.222953], [1.753163, 0.016546, 3.764853], [-0.003875, 1.596292, 12.976732], [-0.003917, 7.059585, 11.879602], [1.753024, 0.759025, 11.351225], [1.753056, 6.25049, 10.498071], [-0.003709, 0.018131, 9.653115], [-0.003617, 5.500197, 8.914284], [1.753376, 7.053715, 8.175454], [-0.003389, 0.821356, 7.330497], [-0.003357, 6.312821, 6.477343], [1.753584, 0.012261, 5.948966], [1.753542, 5.475554, 4.851836]]}}, {"cell": "Σ5(210) tilt boundary with one C", "site": "interstitial, 6 neighbours at 1.88–1.95 Å and the next at 3.15", "energy_from_the_grain_eV": -1.051, "dft_version": "0.2.0", "k_mesh": [5, 4, 2], "energy_eV": -451817.418144487, "stress_GPa": [[0.7178, -0.0108, 0.0083], [-0.0108, 2.4289, -0.0085], [0.0083, -0.0085, -0.8371]], "total_site_moment_bohr_magnetons": 169.72, "start_made_by": "relaxation in the learned potential PET-OMat", "start_angstrom": {"symbols": ["Co", "Co", "Co", "Co", "Co", "Co", "Co", "Co", "Co", "Co", "Co", "Co", "Co", "Co", "Co", "Co", "Co", "Co", "Co", "Co", "Co", "Co", "Co", "Co", "Co", "Co", "Co", "Co", "Co", "Co", "Co", "Co", "Co", "Co", "Co", "Co", "Co", "Co", "Co", "Co", "Co", "Co", "Co", "Co", "Co", "Co", "Co", "Co", "Co", "Co", "Co", "Co", "Co", "Co", "Co", "Co", "Co", "Co", "Co", "Co", "Co", "Co", "Co", "Co", "Co", "Co", "Co", "Co", "Co", "Co", "Co", "Co", "Co", "Co", "Co", "Co", "Co", "Co", "Co", "Co", "Co", "Co", "Co", "Co", "Co", "Co", "Co", "Co", "C"], "cell": [[7.0276, 0.0, 0.0], [0.0, 7.857096, 0.0], [-1.7569, -0.78571, 17.805987]], "positions": [[1.75293, 3.118863, 14.068443], [3.51014, 4.67555, 14.597408], [1.754397, 6.24582, 15.454086], [1.754054, 3.937263, 16.282747], [3.510295, 5.48848, 16.998603], [5.264947, -0.788055, 17.799886], [1.753368, 1.577696, 0.804522], [3.50769, 3.136709, 1.531344], [3.525409, 0.804995, 2.329368], [1.753534, 2.40082, 3.154343], [3.525097, 3.972588, 3.763776], [1.75239, 5.519419, 12.985488], [1.752507, 3.129693, 11.889211], [3.510982, 4.683624, 11.374181], [3.507641, 2.322137, 10.516201], [1.75346, 3.951582, 9.668049], [1.75357, 1.572483, 8.942171], [3.508724, 3.133961, 8.197298], [1.753512, 4.761489, 7.342129], [1.753394, 2.397539, 6.560574], [3.524134, 3.97098, 5.963295], [3.614102, 1.602506, 4.857915], [3.510532, 7.046986, 14.069085], [5.267654, 0.749732, 14.599255], [3.510292, 2.318846, 15.458121], [3.510498, 0.010841, 16.277102], [5.268692, 1.561689, 17.001523], [-0.00361, 3.143986, 17.814742], [3.507869, 5.509945, 0.80835], [5.266994, 7.060161, 1.5255], [5.267248, 4.748625, 2.349265], [3.516674, 6.319089, 3.195897], [5.267769, 0.017135, 3.761565], [3.508685, 1.59535, 12.986162], [3.510973, 7.054068, 11.895121], [5.266471, 0.75554, 11.382406], [5.266594, 6.250875, 10.517104], [3.511952, 0.020358, 9.682975], [3.508161, 5.503904, 8.939749], [5.267234, 7.059019, 8.203254], [3.526291, 0.812378, 7.380696], [3.516234, 6.319157, 6.515366], [5.268083, 0.014219, 5.964348], [5.267842, 5.501662, 4.857974], [5.268131, 3.119118, 14.069243], [-0.003479, 4.675705, 14.59819], [5.266349, 6.245867, 15.453813], [5.266653, 3.937469, 16.283063], [-0.00341, 5.486278, 16.991666], [1.755624, -0.787827, 17.799707], [5.267119, 1.584814, 0.796432], [-0.001342, 3.136633, 1.531568], [-0.017654, 0.804914, 2.329788], [5.266711, 2.395533, 3.158597], [-0.017987, 3.972677, 3.764058], [5.267848, 5.519055, 12.984243], [5.267719, 3.125, 11.890723], [-0.005691, 4.684348, 11.370918], [-0.00175, 2.321514, 10.515802], [5.26673, 3.953698, 9.676738], [5.266901, 1.578553, 8.953617], [-0.00251, 3.134515, 8.197793], [5.266592, 4.756915, 7.36103], [5.266107, 2.395588, 6.5517], [-0.017292, 3.970788, 5.964026], [-0.108326, 1.604971, 4.858293], [-0.003161, 7.047104, 14.070634], [1.75298, 0.749282, 14.601141], [-0.003339, 2.319683, 15.460998], [-0.003726, 0.009472, 16.28102], [1.751989, 1.561369, 17.001801], [3.510185, 3.144829, 17.807146], [-0.001265, 5.509688, 0.808493], [1.75337, 7.059708, 1.508557], [1.753469, 4.754456, 2.370415], [-0.010371, 6.31882, 3.194865], [1.753895, -0.03328, 3.739999], [-0.001978, 1.594071, 12.986697], [-0.004503, 7.053792, 11.895813], [1.752682, 0.754959, 11.378585], [1.75325, 6.247425, 10.524642], [-0.005233, 0.019974, 9.683211], [-0.001671, 5.503979, 8.939694], [1.753575, 7.058176, 8.219692], [-0.019534, 0.813091, 7.381258], [-0.010468, 6.318448, 6.516783], [1.752271, -0.036186, 5.987294], [1.753368, 5.504127, 4.857779], [1.752858, 1.524656, 4.862612]]}, "relaxed_by_dft_angstrom": {"symbols": ["Co", "Co", "Co", "Co", "Co", "Co", "Co", "Co", "Co", "Co", "Co", "Co", "Co", "Co", "Co", "Co", "Co", "Co", "Co", "Co", "Co", "Co", "Co", "Co", "Co", "Co", "Co", "Co", "Co", "Co", "Co", "Co", "Co", "Co", "Co", "Co", "Co", "Co", "Co", "Co", "Co", "Co", "Co", "Co", "Co", "Co", "Co", "Co", "Co", "Co", "Co", "Co", "Co", "Co", "Co", "Co", "Co", "Co", "Co", "Co", "Co", "Co", "Co", "Co", "Co", "Co", "Co", "Co", "Co", "Co", "Co", "Co", "Co", "Co", "Co", "Co", "Co", "Co", "Co", "Co", "Co", "Co", "Co", "Co", "Co", "Co", "Co", "Co", "C"], "cell": [[7.0276, 0.0, 0.0], [0.0, 7.857096, 0.0], [-1.7569, -0.78571, 17.805987]], "positions": [[1.754496, 3.121797, 14.072293], [3.50934, 4.679049, 14.601143], [1.75387, 6.249159, 15.455368], [1.75243, 3.940347, 16.288053], [3.510432, 5.489512, 17.00428], [5.266792, -0.785109, 17.805403], [1.753331, 1.582435, 0.807361], [3.516204, 3.140342, 1.51498], [3.518841, 0.819126, 2.362093], [1.753272, 2.406311, 3.147238], [3.528088, 3.954918, 3.756674], [1.754833, 5.522402, 12.98704], [1.753919, 3.129038, 11.893395], [3.5108, 4.683882, 11.368178], [3.504363, 2.315218, 10.519169], [1.752938, 3.945682, 9.664654], [1.752863, 1.570503, 8.937542], [3.518745, 3.135488, 8.216109], [1.75341, 4.754246, 7.340463], [1.753621, 2.403698, 6.572821], [3.528585, 3.949467, 5.967888], [3.63063, 1.635907, 4.85636], [3.509834, 7.050729, 14.068194], [5.268204, 0.749726, 14.598791], [3.510544, 2.319819, 15.454575], [3.510089, 0.0093, 16.283548], [5.26906, 1.556489, 17.001284], [-0.003647, 3.14193, 17.815647], [3.507517, 5.518322, 0.814562], [5.267191, 7.063751, 1.527565], [5.267083, 4.756852, 2.356981], [3.513231, 6.308808, 3.213903], [5.266649, 0.013435, 3.759353], [3.513074, 1.595436, 12.987695], [3.514304, 7.053204, 11.891002], [5.266849, 0.752729, 11.368595], [5.267458, 6.24777, 10.510662], [3.50878, 0.017775, 9.675037], [3.508536, 5.507058, 8.933901], [5.267214, 7.060808, 8.198106], [3.524355, 0.823827, 7.351823], [3.513034, 6.305568, 6.496555], [5.267234, 0.011372, 5.962023], [5.267361, 5.485795, 4.856042], [5.266282, 3.12475, 14.072629], [-0.002422, 4.676995, 14.595367], [5.266547, 6.248615, 15.453716], [5.268317, 3.940375, 16.28869], [-0.003741, 5.486152, 16.99435], [1.753652, -0.785188, 17.805636], [5.267076, 1.583098, 0.797145], [-0.009567, 3.14046, 1.515338], [-0.012697, 0.819096, 2.362356], [5.267085, 2.394206, 3.178292], [-0.021652, 3.954565, 3.756779], [5.265185, 5.518345, 12.986169], [5.265465, 3.124737, 11.892587], [-0.004973, 4.682897, 11.37333], [0.001523, 2.316191, 10.519966], [5.267127, 3.948477, 9.677141], [5.267216, 1.571871, 8.960039], [-0.011986, 3.135358, 8.21569], [5.267466, 4.764656, 7.35249], [5.267501, 2.389318, 6.537898], [-0.02159, 3.949705, 5.967836], [-0.123218, 1.635017, 4.856357], [-0.003235, 7.048088, 14.068683], [1.752438, 0.749687, 14.594436], [-0.003733, 2.320198, 15.458051], [-0.003273, 0.009224, 16.282362], [1.751726, 1.556327, 17.00016], [3.510505, 3.146895, 17.804388], [-0.00089, 5.518224, 0.814789], [1.753315, 7.058428, 1.517132], [1.753337, 4.75227, 2.371885], [-0.006843, 6.308946, 3.213889], [1.75306, -0.031107, 3.736795], [-0.006979, 1.596862, 12.987799], [-0.008364, 7.052838, 11.891499], [1.752847, 0.751938, 11.384723], [1.752452, 6.246074, 10.525168], [-0.002618, 0.018485, 9.675352], [-0.001909, 5.506708, 8.934313], [1.75309, 7.054029, 8.209124], [-0.017348, 0.823663, 7.351867], [-0.005887, 6.30584, 6.496179], [1.753868, -0.026416, 5.989851], [1.753422, 5.461137, 4.856202], [1.753759, 1.561517, 4.85794]]}}, {"cell": "Σ5(210) tilt boundary with one C", "site": "interstitial, 7 neighbours at 1.97–2.11 Å and the next at 2.65", "energy_from_the_grain_eV": -0.883, "dft_version": "0.2.0", "k_mesh": [5, 4, 2], "energy_eV": -451817.2600545089, "stress_GPa": [[1.4531, -0.0118, -0.0005], [-0.0118, 2.8704, 0.0322], [-0.0005, 0.0322, -0.1462]], "total_site_moment_bohr_magnetons": 170.61, "start_made_by": "relaxation in the learned potential PET-OMat", "start_angstrom": {"symbols": ["Co", "Co", "Co", "Co", "Co", "Co", "Co", "Co", "Co", "Co", "Co", "Co", "Co", "Co", "Co", "Co", "Co", "Co", "Co", "Co", "Co", "Co", "Co", "Co", "Co", "Co", "Co", "Co", "Co", "Co", "Co", "Co", "Co", "Co", "Co", "Co", "Co", "Co", "Co", "Co", "Co", "Co", "Co", "Co", "Co", "Co", "Co", "Co", "Co", "Co", "Co", "Co", "Co", "Co", "Co", "Co", "Co", "Co", "Co", "Co", "Co", "Co", "Co", "Co", "Co", "Co", "Co", "Co", "Co", "Co", "Co", "Co", "Co", "Co", "Co", "Co", "Co", "Co", "Co", "Co", "Co", "Co", "Co", "Co", "Co", "Co", "Co", "Co", "C"], "cell": [[7.0276, 0.0, 0.0], [0.0, 7.857096, 0.0], [-1.7569, -0.78571, 17.805987]], "positions": [[1.759717, 3.122958, 14.070387], [3.517441, 4.68043, 14.604768], [1.759297, 6.24971, 15.463995], [1.761042, 3.937258, 16.290162], [3.517131, 5.487457, 17.007679], [5.27201, -0.788735, 17.819688], [1.759939, 1.576399, 0.815357], [3.515194, 3.122339, 1.547025], [3.519771, 0.814784, 2.370943], [1.76078, 2.364256, 3.245382], [3.496584, 3.947519, 3.759657], [1.759122, 5.522273, 12.982492], [1.760188, 3.128189, 11.88956], [3.516551, 4.686921, 11.363267], [3.519345, 2.322758, 10.511619], [1.760581, 3.944003, 9.668895], [1.760517, 1.574319, 8.931651], [3.515374, 3.125819, 8.181417], [1.760855, 4.774844, 7.384044], [1.760686, 2.368343, 6.46564], [3.497941, 3.950217, 5.966803], [3.544381, 1.520406, 4.858092], [3.517139, 7.050413, 14.069762], [5.274009, 0.751386, 14.606412], [3.517387, 2.321962, 15.462397], [3.517338, 0.009858, 16.289307], [5.27246, 1.558484, 17.005502], [0.003165, 3.135095, 17.813], [3.525399, 5.507853, 0.817248], [5.273541, 7.055052, 1.543532], [5.273084, 4.734757, 2.375648], [3.525311, 6.312859, 3.225481], [5.275448, 0.011081, 3.769164], [3.51538, 1.593828, 12.982326], [3.51405, 7.058356, 11.887266], [5.273355, 0.75789, 11.365756], [5.273602, 6.251334, 10.510876], [3.520239, 0.021796, 9.663802], [3.524627, 5.505174, 8.93119], [5.274076, 7.055481, 8.185548], [3.521038, 0.826679, 7.342075], [3.525758, 6.317376, 6.484901], [5.27595, 0.013646, 5.958894], [5.276032, 5.439381, 4.858043], [5.275056, 3.122666, 14.069485], [0.003065, 4.680924, 14.609853], [5.275061, 6.250072, 15.464432], [5.27318, 3.93724, 16.289579], [0.003264, 5.486358, 17.012715], [1.761972, -0.788557, 17.819312], [5.273658, 1.576224, 0.823778], [0.00469, 3.122702, 1.546962], [0.001218, 0.81552, 2.370465], [5.273225, 2.39476, 3.229702], [0.023997, 3.947218, 3.758683], [5.275291, 5.524807, 12.983642], [5.274484, 3.130919, 11.888252], [0.002966, 4.686698, 11.361194], [0.001095, 2.322455, 10.51107], [5.274042, 3.947008, 9.663082], [5.274052, 1.574776, 8.924167], [0.005577, 3.126458, 8.180968], [5.273412, 4.746677, 7.337641], [5.273639, 2.398158, 6.481335], [0.022954, 3.949829, 5.967205], [-0.023534, 1.524867, 4.858018], [0.003968, 7.05214, 14.068463], [1.760458, 0.751355, 14.608909], [0.003129, 2.319557, 15.461442], [0.003192, 0.009053, 16.292675], [1.761831, 1.558874, 17.005714], [3.517056, 3.136883, 17.819872], [-0.005256, 5.507776, 0.817037], [1.760502, 7.062148, 1.539202], [1.760844, 4.759839, 2.324537], [-0.005368, 6.311931, 3.221161], [1.75919, 0.000288, 3.768729], [0.005156, 1.59349, 12.981926], [0.006577, 7.058325, 11.886333], [1.75986, 0.759625, 11.353556], [1.76041, 6.249721, 10.50399], [0.000661, 0.021594, 9.663222], [-0.003696, 5.505127, 8.931092], [1.761157, 7.064321, 8.1905], [0.000429, 0.827273, 7.342579], [-0.005402, 6.315987, 6.48895], [1.759733, 0.002762, 5.960273], [1.759148, 5.463543, 4.857454], [1.755479, 3.475496, 4.860806]]}, "relaxed_by_dft_angstrom": {"symbols": ["Co", "Co", "Co", "Co", "Co", "Co", "Co", "Co", "Co", "Co", "Co", "Co", "Co", "Co", "Co", "Co", "Co", "Co", "Co", "Co", "Co", "Co", "Co", "Co", "Co", "Co", "Co", "Co", "Co", "Co", "Co", "Co", "Co", "Co", "Co", "Co", "Co", "Co", "Co", "Co", "Co", "Co", "Co", "Co", "Co", "Co", "Co", "Co", "Co", "Co", "Co", "Co", "Co", "Co", "Co", "Co", "Co", "Co", "Co", "Co", "Co", "Co", "Co", "Co", "Co", "Co", "Co", "Co", "Co", "Co", "Co", "Co", "Co", "Co", "Co", "Co", "Co", "Co", "Co", "Co", "Co", "Co", "Co", "Co", "Co", "Co", "Co", "Co", "C"], "cell": [[7.0276, 0.0, 0.0], [0.0, 7.857096, 0.0], [-1.7569, -0.78571, 17.805987]], "positions": [[1.760171, 3.124761, 14.06967], [3.518525, 4.679324, 14.602236], [1.759174, 6.250607, 15.461629], [1.761376, 3.935695, 16.293785], [3.517162, 5.486135, 17.005547], [5.269643, -0.789702, 17.820199], [1.760086, 1.581909, 0.822776], [3.512463, 3.123554, 1.55366], [3.518654, 0.814259, 2.375033], [1.759844, 2.375126, 3.22219], [3.492794, 3.94604, 3.757376], [1.759288, 5.520042, 12.981502], [1.760272, 3.12658, 11.887972], [3.517057, 4.686478, 11.352683], [3.518041, 2.319733, 10.508536], [1.759999, 3.943763, 9.670965], [1.760136, 1.57302, 8.925276], [3.512689, 3.1236, 8.17664], [1.760159, 4.782359, 7.384416], [1.760551, 2.371806, 6.504184], [3.494741, 3.943519, 5.968474], [3.529489, 1.510947, 4.85874], [3.51799, 7.05205, 14.070555], [5.275087, 0.752052, 14.610035], [3.517479, 2.322171, 15.463425], [3.516682, 0.010247, 16.293444], [5.272776, 1.556837, 17.009789], [0.003315, 3.136145, 17.807486], [3.526084, 5.509659, 0.814404], [5.274211, 7.052895, 1.542543], [5.274775, 4.73664, 2.388351], [3.523649, 6.308733, 3.238749], [5.273372, 0.014505, 3.767756], [3.514867, 1.593003, 12.981602], [3.511958, 7.061054, 11.888695], [5.273976, 0.758168, 11.362812], [5.273608, 6.251394, 10.51365], [3.523684, 0.015306, 9.660109], [3.525746, 5.503187, 8.933019], [5.274393, 7.050918, 8.183229], [3.520732, 0.820845, 7.338302], [3.526793, 6.308583, 6.470006], [5.273554, 0.015655, 5.955996], [5.273711, 5.445067, 4.856114], [5.274091, 3.123314, 14.066972], [0.002253, 4.67945, 14.607964], [5.275255, 6.251278, 15.464053], [5.273015, 3.934998, 16.293412], [0.003328, 5.486192, 17.012024], [1.764456, -0.790069, 17.819938], [5.274142, 1.579427, 0.82712], [0.007965, 3.122859, 1.553602], [0.001652, 0.813868, 2.376018], [5.274181, 2.390439, 3.240157], [0.027787, 3.945887, 3.757464], [5.274712, 5.523595, 12.982219], [5.273501, 3.130743, 11.88394], [0.002713, 4.685795, 11.352164], [0.002021, 2.319544, 10.509004], [5.274009, 3.945883, 9.658653], [5.274081, 1.573374, 8.921224], [0.007794, 3.123225, 8.176738], [5.274472, 4.747595, 7.32521], [5.274234, 2.390135, 6.480719], [0.026131, 3.943446, 5.968393], [-0.008927, 1.510333, 4.859123], [0.002612, 7.05309, 14.068792], [1.759209, 0.751173, 14.611129], [0.003002, 2.320091, 15.461536], [0.003655, 0.008793, 16.296753], [1.761373, 1.557347, 17.010107], [3.51723, 3.137898, 17.821567], [-0.005614, 5.509728, 0.814496], [1.759912, 7.065245, 1.536021], [1.759799, 4.770307, 2.325411], [-0.00335, 6.309197, 3.240327], [1.7608, -0.002411, 3.76384], [0.00531, 1.594377, 12.980728], [0.007856, 7.06033, 11.887926], [1.759911, 0.757977, 11.350389], [1.760075, 6.248819, 10.503523], [-0.003233, 0.015867, 9.660261], [-0.005585, 5.503275, 8.932743], [1.760076, 7.065984, 8.190283], [-0.000322, 0.820701, 7.337642], [-0.005886, 6.309651, 6.467929], [1.760575, -0.004013, 5.9611], [1.76056, 5.528064, 4.858307], [1.762669, 3.489622, 4.876129]]}}, {"cell": "Σ5(210) tilt boundary with one C", "site": "interstitial, 6 neighbours at 1.83–1.94 Å and the next at 3.00", "energy_from_the_grain_eV": -0.588, "dft_version": "0.2.0", "k_mesh": [5, 4, 2], "energy_eV": -451816.95014120894, "stress_GPa": [[0.5964, -0.0109, 0.0118], [-0.0109, 1.7082, -0.059], [0.0118, -0.059, -1.0238]], "total_site_moment_bohr_magnetons": 169.37, "start_made_by": "relaxation in the learned potential PET-OMat", "start_angstrom": {"symbols": ["Co", "Co", "Co", "Co", "Co", "Co", "Co", "Co", "Co", "Co", "Co", "Co", "Co", "Co", "Co", "Co", "Co", "Co", "Co", "Co", "Co", "Co", "Co", "Co", "Co", "Co", "Co", "Co", "Co", "Co", "Co", "Co", "Co", "Co", "Co", "Co", "Co", "Co", "Co", "Co", "Co", "Co", "Co", "Co", "Co", "Co", "Co", "Co", "Co", "Co", "Co", "Co", "Co", "Co", "Co", "Co", "Co", "Co", "Co", "Co", "Co", "Co", "Co", "Co", "Co", "Co", "Co", "Co", "Co", "Co", "Co", "Co", "Co", "Co", "Co", "Co", "Co", "Co", "Co", "Co", "Co", "Co", "Co", "Co", "Co", "Co", "Co", "Co", "C"], "cell": [[7.0276, 0.0, 0.0], [0.0, 7.857096, 0.0], [-1.7569, -0.78571, 17.805987]], "positions": [[1.753466, 3.112844, 14.085152], [3.509543, 4.667595, 14.614179], [1.741977, 6.242875, 15.485478], [1.752716, 3.932103, 16.306548], [3.509346, 5.48226, 17.02069], [5.266442, -0.792584, 17.836404], [1.75251, 1.576544, 0.838474], [3.508702, 3.127623, 1.553615], [3.509851, 0.81923, 2.380186], [1.751519, 2.391039, 3.235594], [3.508749, 3.951899, 3.762549], [1.733361, 5.502087, 12.991971], [1.71283, 3.184583, 11.89317], [3.509156, 4.669888, 11.361994], [3.509335, 2.437093, 10.439457], [1.746618, 3.963377, 9.632146], [1.734512, 1.594646, 8.866839], [3.509799, 3.136497, 8.143485], [1.756266, 4.764396, 7.321954], [1.751902, 2.401062, 6.448842], [3.510773, 3.960504, 5.936605], [3.510218, 1.554458, 4.849259], [3.510593, 7.021765, 14.12402], [5.265562, 0.749863, 14.645528], [3.509445, 2.325929, 15.508454], [3.509427, 0.010182, 16.321095], [5.269444, 1.554683, 17.031051], [-0.004483, 3.137274, 17.836033], [3.510782, 5.505507, 0.835874], [5.266587, 7.056577, 1.551976], [5.267502, 4.748264, 2.380488], [3.509265, 6.321033, 3.229082], [5.266583, 0.020713, 3.769968], [3.509951, 1.629343, 13.059162], [3.510669, 6.949322, 11.954439], [5.371908, 0.793247, 11.325006], [5.276264, 6.237335, 10.499757], [3.50974, 0.005294, 9.630359], [3.509857, 5.502819, 8.919768], [5.264142, 7.062825, 8.175653], [3.5103, 0.837522, 7.326049], [3.509626, 6.325098, 6.48634], [5.261013, 0.02097, 5.950359], [5.263282, 5.487541, 4.851645], [5.266177, 3.112731, 14.085446], [-0.004081, 4.675502, 14.644436], [5.277554, 6.242506, 15.486253], [5.266693, 3.93212, 16.306665], [-0.003828, 5.482029, 17.033882], [1.752649, -0.792544, 17.837195], [5.266514, 1.579276, 0.841582], [-0.003528, 3.127962, 1.555484], [-0.004137, 0.818168, 2.379231], [5.267187, 2.391973, 3.236812], [-0.003115, 3.95202, 3.767284], [5.285905, 5.501457, 12.991797], [5.307006, 3.184585, 11.893409], [-0.004262, 4.704637, 11.312382], [-0.004432, 2.357633, 10.464572], [5.272719, 3.963015, 9.632566], [5.285188, 1.594769, 8.867148], [-0.003946, 3.142571, 8.151233], [5.26347, 4.764772, 7.322348], [5.267654, 2.400354, 6.449329], [-0.003927, 3.962936, 5.942321], [-0.003664, 1.549828, 4.849015], [-0.004562, 7.054529, 14.082839], [1.753761, 0.749497, 14.643444], [-0.003927, 2.317397, 15.48439], [-0.00392, 0.002283, 16.312409], [1.750111, 1.554193, 17.030293], [3.509647, 3.138504, 17.840417], [-0.005666, 5.505902, 0.835811], [1.752232, 7.057323, 1.556123], [1.751717, 4.747934, 2.376621], [-0.004169, 6.319862, 3.232695], [1.753085, 0.021454, 3.771415], [-0.004779, 1.606051, 13.000092], [-0.003844, 7.043072, 11.900337], [1.645981, 0.793382, 11.324927], [1.743335, 6.23798, 10.499822], [-0.004285, 0.019819, 9.646934], [-0.003629, 5.51768, 8.890004], [1.755648, 7.062551, 8.175209], [-0.00394, 0.829907, 7.317276], [-0.003949, 6.330093, 6.461518], [1.759749, 0.021815, 5.951115], [1.756938, 5.487408, 4.851359], [3.508832, 0.828489, 11.355693]]}, "relaxed_by_dft_angstrom": {"symbols": ["Co", "Co", "Co", "Co", "Co", "Co", "Co", "Co", "Co", "Co", "Co", "Co", "Co", "Co", "Co", "Co", "Co", "Co", "Co", "Co", "Co", "Co", "Co", "Co", "Co", "Co", "Co", "Co", "Co", "Co", "Co", "Co", "Co", "Co", "Co", "Co", "Co", "Co", "Co", "Co", "Co", "Co", "Co", "Co", "Co", "Co", "Co", "Co", "Co", "Co", "Co", "Co", "Co", "Co", "Co", "Co", "Co", "Co", "Co", "Co", "Co", "Co", "Co", "Co", "Co", "Co", "Co", "Co", "Co", "Co", "Co", "Co", "Co", "Co", "Co", "Co", "Co", "Co", "Co", "Co", "Co", "Co", "Co", "Co", "Co", "Co", "Co", "Co", "C"], "cell": [[7.0276, 0.0, 0.0], [0.0, 7.857096, 0.0], [-1.7569, -0.78571, 17.805987]], "positions": [[1.745495, 3.129505, 14.086492], [3.509888, 4.673141, 14.604677], [1.745643, 6.25063, 15.477517], [1.754952, 3.937591, 16.31189], [3.509749, 5.485657, 17.023471], [5.266909, -0.78959, 17.837147], [1.752628, 1.580859, 0.840966], [3.509099, 3.129964, 1.552738], [3.510295, 0.820777, 2.385147], [1.750782, 2.390732, 3.238354], [3.508859, 3.946716, 3.764993], [1.724241, 5.498258, 13.000548], [1.69815, 3.168366, 11.888474], [3.509476, 4.657753, 11.369333], [3.509636, 2.430972, 10.458645], [1.749698, 3.959392, 9.630766], [1.740965, 1.58307, 8.881563], [3.509684, 3.136969, 8.142619], [1.75472, 4.760729, 7.323949], [1.7544, 2.400927, 6.448336], [3.510679, 3.961633, 5.93854], [3.510325, 1.551532, 4.846598], [3.509541, 7.026364, 14.122704], [5.262027, 0.758344, 14.651386], [3.509987, 2.329147, 15.496034], [3.509961, 0.012578, 16.319724], [5.267807, 1.557165, 17.032916], [-0.0041, 3.141061, 17.835749], [3.509963, 5.509972, 0.838], [5.266839, 7.058487, 1.551908], [5.266915, 4.750182, 2.385061], [3.509294, 6.320354, 3.231581], [5.266317, 0.01678, 3.771602], [3.509774, 1.656522, 13.077882], [3.509097, 6.940351, 11.941368], [5.388751, 0.787335, 11.30517], [5.266295, 6.244881, 10.49137], [3.509601, -0.00482, 9.629695], [3.509703, 5.487265, 8.91988], [5.263854, 7.054127, 8.170123], [3.509946, 0.833463, 7.326933], [3.509951, 6.327214, 6.492637], [5.25845, 0.026946, 5.951936], [5.260649, 5.485723, 4.850074], [5.274202, 3.129498, 14.086335], [-0.004095, 4.689048, 14.649519], [5.273838, 6.2505, 15.476734], [5.264617, 3.937772, 16.311674], [-0.004052, 5.483762, 17.033365], [1.752461, -0.789076, 17.838191], [5.266671, 1.582681, 0.842686], [-0.003546, 3.130558, 1.553191], [-0.004817, 0.819596, 2.383024], [5.268499, 2.391346, 3.237669], [-0.003326, 3.949001, 3.766543], [5.294671, 5.498802, 13.000457], [5.320796, 3.168189, 11.888498], [-0.004402, 4.706093, 11.295198], [-0.004172, 2.352267, 10.44759], [5.269557, 3.959349, 9.630954], [5.27858, 1.583259, 8.881505], [-0.003848, 3.137642, 8.149461], [5.264937, 4.761012, 7.324905], [5.265517, 2.400711, 6.449639], [-0.004735, 3.959383, 5.940513], [-0.004441, 1.544459, 4.848262], [-0.00386, 7.071316, 14.083541], [1.757686, 0.758314, 14.65193], [-0.004204, 2.321933, 15.47721], [-0.004177, 0.00771, 16.318293], [1.751722, 1.557139, 17.032543], [3.509827, 3.144213, 17.844084], [-0.004361, 5.509835, 0.838171], [1.752373, 7.05964, 1.554417], [1.752585, 4.749841, 2.38215], [-0.003918, 6.319008, 3.236439], [1.752817, 0.017793, 3.771968], [-0.004231, 1.59382, 13.001586], [-0.004289, 7.032813, 11.897254], [1.630356, 0.787217, 11.305697], [1.752648, 6.244894, 10.491092], [-0.003969, 0.007092, 9.622106], [-0.004096, 5.510115, 8.891958], [1.755737, 7.053929, 8.169983], [-0.003946, 0.831013, 7.315595], [-0.003663, 6.327782, 6.457769], [1.761555, 0.026824, 5.952123], [1.759165, 5.48527, 4.84962], [3.509651, 0.830163, 11.379891]]}}, {"cell": "Σ5(210) tilt boundary with one C", "site": "in place of one Co, 0.5 Å from site 1, with like sites only 2.18 Å apart, 7 neighbours at 1.96–2.13 Å and the next at 2.88", "energy_from_the_grain_eV": -0.572, "dft_version": "0.2.0", "k_mesh": [5, 4, 2], "energy_eV": -446685.3394472111, "stress_GPa": [[2.7871, -0.0085, 0.0031], [-0.0085, 4.9053, 0.2249], [0.0031, 0.2249, 2.2708]], "total_site_moment_bohr_magnetons": 169.9, "start_made_by": "relaxation in the learned potential PET-OMat", "start_angstrom": {"symbols": ["Co", "Co", "Co", "Co", "Co", "Co", "Co", "Co", "Co", "Co", "Co", "Co", "Co", "Co", "Co", "Co", "Co", "Co", "Co", "Co", "Co", "Co", "C", "Co", "Co", "Co", "Co", "Co", "Co", "Co", "Co", "Co", "Co", "Co", "Co", "Co", "Co", "Co", "Co", "Co", "Co", "Co", "Co", "Co", "Co", "Co", "Co", "Co", "Co", "Co", "Co", "Co", "Co", "Co", "Co", "Co", "Co", "Co", "Co", "Co", "Co", "Co", "Co", "Co", "Co", "Co", "Co", "Co", "Co", "Co", "Co", "Co", "Co", "Co", "Co", "Co", "Co", "Co", "Co", "Co", "Co", "Co", "Co", "Co", "Co", "Co", "Co", "Co"], "cell": [[7.0276, 0.0, 0.0], [0.0, 7.857096, 0.0], [-1.7569, -0.78571, 17.805987]], "positions": [[1.674823, 3.099163, 14.074353], [3.509472, 4.819289, 14.29625], [1.820425, 6.255293, 15.405857], [1.770797, 3.939505, 16.262863], [3.509558, 5.457634, 17.009472], [5.259339, -0.801548, 17.791219], [1.752167, 1.567654, 0.802907], [3.50985, 3.102032, 1.497104], [3.513002, 0.792835, 2.361998], [1.750583, 2.361471, 3.194443], [3.507014, 3.914807, 3.744993], [1.507655, 5.478573, 12.968913], [1.628644, 3.194229, 11.86244], [3.509539, 4.698435, 11.584567], [3.510263, 2.4129, 10.483713], [1.778423, 4.001577, 9.647711], [1.77199, 1.597526, 8.945554], [3.510639, 3.160879, 8.158965], [1.751178, 4.781463, 7.325819], [1.756172, 2.397198, 6.5113], [3.511014, 3.961401, 5.934272], [3.510565, 1.54888, 4.864947], [3.508708, 6.878575, 14.531793], [4.951549, 0.597329, 14.275235], [3.510358, 2.367906, 15.402635], [3.509744, -0.010188, 16.225816], [5.243918, 1.538882, 16.954185], [-0.004858, 3.124054, 17.754179], [3.504115, 5.486832, 0.809582], [5.267091, 7.033835, 1.533856], [5.269265, 4.715981, 2.35288], [3.509456, 6.291309, 3.199497], [5.265565, -0.005089, 3.77984], [3.510089, 2.020313, 12.890057], [3.51212, 7.023874, 12.613826], [5.150155, 0.77575, 11.489756], [5.140168, 6.303053, 10.61537], [3.510528, 0.04067, 9.796567], [3.510512, 5.532483, 8.937458], [5.251504, 7.082652, 8.225982], [3.510776, 0.830359, 7.388919], [3.510606, 6.330385, 6.498405], [5.260417, 0.030153, 5.977089], [5.264398, 5.474926, 4.846217], [5.345067, 3.101128, 14.073555], [-0.003249, 4.686903, 14.743126], [5.197876, 6.25578, 15.404423], [5.248812, 3.940318, 16.262281], [-0.004211, 5.497196, 16.998326], [1.759439, -0.801375, 17.792004], [5.266836, 1.549368, 0.788409], [-0.004359, 3.103332, 1.501845], [-0.007105, 0.79061, 2.360926], [5.268682, 2.363608, 3.195846], [-0.00093, 3.916714, 3.757159], [5.513309, 5.476374, 12.968311], [5.39114, 3.193025, 11.861834], [-0.003384, 4.776164, 11.165641], [-0.0034, 2.273132, 10.487357], [5.242767, 4.001713, 9.647847], [5.249079, 1.597584, 8.945348], [-0.002979, 3.162975, 8.203885], [5.270179, 4.781326, 7.326134], [5.264821, 2.397932, 6.511316], [-0.002557, 3.951814, 5.950808], [-0.002826, 1.542048, 4.86372], [-0.004032, 7.151246, 14.10641], [2.069332, 0.594153, 14.273425], [-0.005163, 2.151146, 15.397606], [-0.004824, -0.026434, 16.29828], [1.774966, 1.538076, 16.951274], [3.510062, 3.116772, 17.7931], [0.001632, 5.487709, 0.809147], [1.752142, 7.047234, 1.539503], [1.750495, 4.714674, 2.337779], [-0.003598, 6.292309, 3.206745], [1.754499, -0.001681, 3.777732], [-0.003088, 1.551526, 12.9782], [-0.003962, 7.136948, 11.882696], [1.869483, 0.775612, 11.490766], [1.880591, 6.303051, 10.615408], [-0.002713, 0.028219, 9.694497], [-0.002706, 5.567398, 8.907464], [1.770027, 7.082724, 8.225831], [-0.00287, 0.842232, 7.364273], [-0.003669, 6.344744, 6.468744], [1.76188, 0.028818, 5.976652], [1.757091, 5.476062, 4.84377]]}, "relaxed_by_dft_angstrom": {"symbols": ["Co", "Co", "Co", "Co", "Co", "Co", "Co", "Co", "Co", "Co", "Co", "Co", "Co", "Co", "Co", "Co", "Co", "Co", "Co", "Co", "Co", "Co", "C", "Co", "Co", "Co", "Co", "Co", "Co", "Co", "Co", "Co", "Co", "Co", "Co", "Co", "Co", "Co", "Co", "Co", "Co", "Co", "Co", "Co", "Co", "Co", "Co", "Co", "Co", "Co", "Co", "Co", "Co", "Co", "Co", "Co", "Co", "Co", "Co", "Co", "Co", "Co", "Co", "Co", "Co", "Co", "Co", "Co", "Co", "Co", "Co", "Co", "Co", "Co", "Co", "Co", "Co", "Co", "Co", "Co", "Co", "Co", "Co", "Co", "Co", "Co", "Co", "Co"], "cell": [[7.0276, 0.0, 0.0], [0.0, 7.857096, 0.0], [-1.7569, -0.78571, 17.805987]], "positions": [[1.694402, 3.090537, 14.085335], [3.509664, 4.81363, 14.303333], [1.807413, 6.247938, 15.411729], [1.784199, 3.946957, 16.262296], [3.510204, 5.454369, 17.012824], [5.258944, -0.800829, 17.791131], [1.754181, 1.565995, 0.793372], [3.511113, 3.102109, 1.492202], [3.515154, 0.790926, 2.359889], [1.747535, 2.353844, 3.182851], [3.503836, 3.902262, 3.746093], [1.515992, 5.479466, 12.972966], [1.668483, 3.218516, 11.877414], [3.509541, 4.746721, 11.496256], [3.509986, 2.432712, 10.489433], [1.771146, 3.997098, 9.649002], [1.765613, 1.599841, 8.967399], [3.509999, 3.167076, 8.163275], [1.752416, 4.781917, 7.34005], [1.760116, 2.398261, 6.513746], [3.51166, 3.964978, 5.934989], [3.508912, 1.543462, 4.861119], [3.511036, 6.879054, 14.502741], [4.953833, 0.563466, 14.239461], [3.510824, 2.347013, 15.396469], [3.511072, -0.015376, 16.234672], [5.249052, 1.533524, 16.940102], [-0.003516, 3.127791, 17.760414], [3.50625, 5.489042, 0.808625], [5.266257, 7.037468, 1.532984], [5.267904, 4.71463, 2.357343], [3.508832, 6.290738, 3.204514], [5.275452, -0.014182, 3.787096], [3.509752, 1.978496, 12.892528], [3.508725, 7.058166, 12.549554], [5.160271, 0.796533, 11.485686], [5.184465, 6.309443, 10.607263], [3.509707, 0.030353, 9.811237], [3.509601, 5.53593, 8.952584], [5.255689, 7.081542, 8.232829], [3.508876, 0.832276, 7.407098], [3.511567, 6.325004, 6.517514], [5.248095, 0.030198, 5.984457], [5.264594, 5.47001, 4.84354], [5.325925, 3.090714, 14.084761], [-0.003484, 4.664676, 14.708192], [5.213415, 6.247088, 15.411067], [5.236574, 3.947147, 16.261525], [-0.003256, 5.488565, 16.986152], [1.762007, -0.799727, 17.792478], [5.266398, 1.554191, 0.776934], [-0.004446, 3.10588, 1.496862], [-0.008375, 0.789177, 2.345819], [5.27279, 2.356129, 3.187225], [0.00275, 3.909408, 3.759619], [5.503294, 5.480049, 12.973092], [5.350911, 3.21894, 11.877289], [-0.003945, 4.768045, 11.210553], [-0.004288, 2.296133, 10.538707], [5.248738, 3.996927, 9.648825], [5.254282, 1.599524, 8.966463], [-0.003561, 3.153735, 8.204213], [5.268233, 4.782089, 7.342579], [5.260583, 2.399007, 6.515244], [-0.004722, 3.952175, 5.954937], [-0.001821, 1.535603, 4.867737], [-0.003462, 7.127414, 14.115402], [2.065354, 0.564626, 14.241504], [-0.0041, 2.169266, 15.385639], [-0.004011, -0.018058, 16.278147], [1.771612, 1.532499, 16.937209], [3.51021, 3.118361, 17.797701], [0.000502, 5.489711, 0.806851], [1.754349, 7.046732, 1.527461], [1.752474, 4.714479, 2.339271], [-0.002128, 6.286077, 3.198844], [1.745382, -0.010136, 3.778875], [-0.00397, 1.576825, 12.985217], [-0.004112, 7.16818, 11.898782], [1.859014, 0.796674, 11.485868], [1.834902, 6.309669, 10.607392], [-0.003809, 0.042676, 9.696583], [-0.003298, 5.557378, 8.928805], [1.76448, 7.081433, 8.232324], [-0.002343, 0.840924, 7.363062], [-0.004731, 6.337078, 6.483105], [1.772337, 0.025602, 5.98031], [1.756372, 5.47366, 4.844169]]}}, {"cell": "clean Σ5(310) tilt boundary", "dft_version": "0.2.0", "k_mesh": [5, 4, 2], "energy_eV": -492618.604804432, "stress_GPa": [[0.0488, 0.0481, -0.0132], [0.0481, 1.1617, 0.0395], [-0.0132, 0.0395, 0.5342]], "total_site_moment_bohr_magnetons": 187.54, "start_made_by": "relaxation in the learned potential PET-OMat", "start_angstrom": {"symbols": ["Co", "Co", "Co", "Co", "Co", "Co", "Co", "Co", "Co", "Co", "Co", "Co", "Co", "Co", "Co", "Co", "Co", "Co", "Co", "Co", "Co", "Co", "Co", "Co", "Co", "Co", "Co", "Co", "Co", "Co", "Co", "Co", "Co", "Co", "Co", "Co", "Co", "Co", "Co", "Co", "Co", "Co", "Co", "Co", "Co", "Co", "Co", "Co", "Co", "Co", "Co", "Co", "Co", "Co", "Co", "Co", "Co", "Co", "Co", "Co", "Co", "Co", "Co", "Co", "Co", "Co", "Co", "Co", "Co", "Co", "Co", "Co", "Co", "Co", "Co", "Co", "Co", "Co", "Co", "Co", "Co", "Co", "Co", "Co", "Co", "Co", "Co", "Co", "Co", "Co", "Co", "Co", "Co", "Co", "Co", "Co"], "cell": [[3.5138, 5.555806, 0.0], [-7.0276, 5.555806, 0.0], [0.0, 1.111161, 18.178242]], "positions": [[-2.636704, 10.810594, 14.196378], [-0.879789, 6.961, 14.578898], [-2.636742, 8.63243, 15.111154], [-4.393464, 4.709042, 15.663759], [-6.150515, 6.427801, 16.287619], [-0.879741, 8.071929, 16.793511], [-2.636578, 9.732866, 17.362056], [-4.393451, 5.840292, 17.896879], [-2.637217, 6.413641, 0.308053], [-0.88029, 8.076872, 0.842876], [-2.637127, 9.737809, 1.411421], [-0.880153, 5.826131, 1.917313], [-2.637203, 7.544891, 2.541173], [-0.880126, 9.177308, 3.093778], [-6.150879, 5.292933, 3.626034], [-0.880163, 6.999144, 4.008554], [-2.636998, 7.456499, 13.091003], [-0.879883, 9.191153, 13.092301], [-2.636728, 10.813626, 11.986656], [-0.880039, 6.962441, 11.600728], [-2.63668, 8.631593, 11.071899], [-4.393859, 4.705992, 10.527777], [-2.637061, 6.431985, 9.886999], [-0.880114, 8.075699, 9.394376], [-2.636754, 9.734039, 8.810556], [-4.393606, 5.821948, 8.317933], [-2.636809, 7.547941, 7.677155], [-0.880188, 9.178145, 7.133033], [-6.150629, 5.291491, 6.604204], [-0.88014, 6.996112, 6.218275], [-2.636985, 8.618585, 5.112631], [-4.39367, 4.797433, 5.113929], [0.877096, 5.254789, 14.196378], [-4.393589, 6.961, 14.578898], [0.877058, 3.076624, 15.111154], [-4.393464, 10.264847, 15.663759], [0.877085, 6.427801, 16.287619], [-4.393541, 8.071929, 16.793511], [0.877222, 4.177061, 17.362056], [2.634149, 5.840292, 17.896879], [-6.151017, 6.413641, 0.308053], [-4.39409, 8.076872, 0.842876], [0.876673, 4.182003, 1.411421], [-4.393953, 5.826131, 1.917313], [0.876597, 1.989085, 2.541173], [-4.393926, 9.177308, 3.093778], [0.876721, 5.292933, 3.626034], [-4.393963, 6.999144, 4.008554], [-6.150798, 7.456499, 13.091003], [-4.393683, 9.191153, 13.092301], [0.877072, 5.257821, 11.986656], [-4.393839, 6.962441, 11.600728], [0.87712, 3.075787, 11.071899], [-4.393859, 10.261798, 10.527777], [-6.150861, 6.431985, 9.886999], [-4.393914, 8.075699, 9.394376], [0.877046, 4.178233, 8.810556], [2.633994, 5.821948, 8.317933], [0.876991, 1.992135, 7.677155], [-4.393988, 9.178145, 7.133033], [0.876971, 5.291491, 6.604204], [-4.39394, 6.996112, 6.218275], [0.876815, 3.062779, 5.112631], [2.63393, 4.797433, 5.113929], [-2.636704, 5.254789, 14.196378], [2.634011, 6.961, 14.578898], [-2.636742, 3.076624, 15.111154], [-0.879664, 4.709042, 15.663759], [-2.636715, 6.427801, 16.287619], [-0.879741, 2.516124, 16.793511], [-2.636578, 4.177061, 17.362056], [-0.879651, 5.840292, 17.896879], [0.876583, 6.413641, 0.308053], [-0.88029, 2.521066, 0.842876], [-2.637127, 4.182003, 1.411421], [2.633647, 5.826131, 1.917313], [0.876597, 7.544891, 2.541173], [-0.880126, 3.621503, 3.093778], [-2.637079, 5.292933, 3.626034], [-0.880163, 1.443338, 4.008554], [0.876802, 7.456499, 13.091003], [-0.879883, 3.635347, 13.092301], [-2.636728, 5.257821, 11.986656], [2.633761, 6.962441, 11.600728], [-2.63668, 3.075787, 11.071899], [-0.880059, 4.705992, 10.527777], [0.876739, 6.431985, 9.886999], [-0.880114, 2.519893, 9.394376], [-2.636754, 4.178233, 8.810556], [-0.879806, 5.821948, 8.317933], [0.876991, 7.547941, 7.677155], [-0.880188, 3.62234, 7.133033], [-2.636829, 5.291491, 6.604204], [-0.88014, 1.440306, 6.218275], [-2.636985, 3.062779, 5.112631], [-0.87987, 4.797433, 5.113929]]}, "relaxed_by_dft_angstrom": {"symbols": ["Co", "Co", "Co", "Co", "Co", "Co", "Co", "Co", "Co", "Co", "Co", "Co", "Co", "Co", "Co", "Co", "Co", "Co", "Co", "Co", "Co", "Co", "Co", "Co", "Co", "Co", "Co", "Co", "Co", "Co", "Co", "Co", "Co", "Co", "Co", "Co", "Co", "Co", "Co", "Co", "Co", "Co", "Co", "Co", "Co", "Co", "Co", "Co", "Co", "Co", "Co", "Co", "Co", "Co", "Co", "Co", "Co", "Co", "Co", "Co", "Co", "Co", "Co", "Co", "Co", "Co", "Co", "Co", "Co", "Co", "Co", "Co", "Co", "Co", "Co", "Co", "Co", "Co", "Co", "Co", "Co", "Co", "Co", "Co", "Co", "Co", "Co", "Co", "Co", "Co", "Co", "Co", "Co", "Co", "Co", "Co"], "cell": [[3.5138, 5.555806, 0.0], [-7.0276, 5.555806, 0.0], [0.0, 1.111161, 18.178242]], "positions": [[-2.636446, 10.809522, 14.195969], [-0.879503, 6.940236, 14.581838], [-2.636291, 8.62345, 15.123669], [-4.393398, 4.700156, 15.673595], [-6.150312, 6.422511, 16.290955], [-0.879608, 8.066246, 16.784538], [-2.636683, 9.733011, 17.356532], [-4.393758, 5.841734, 17.901857], [-2.63691, 6.412199, 0.303075], [-0.880185, 8.076727, 0.8484], [-2.63726, 9.743492, 1.420394], [-0.880355, 5.831422, 1.913977], [-2.63727, 7.553777, 2.531337], [-0.880577, 9.186288, 3.081263], [-6.151165, 5.313697, 3.623094], [-0.880422, 7.000217, 4.008963], [-2.636435, 7.434305, 13.09108], [-0.879287, 9.23445, 13.08801], [-2.636367, 10.818494, 11.985196], [-0.879501, 6.948737, 11.59576], [-2.636293, 8.628003, 11.05985], [-4.393476, 4.69969, 10.51775], [-2.636699, 6.430099, 9.886192], [-0.87992, 8.073597, 9.393431], [-2.636948, 9.736141, 8.811501], [-4.393969, 5.823833, 8.31874], [-2.637192, 7.554242, 7.687182], [-0.880575, 9.181736, 7.145081], [-6.151167, 5.305195, 6.609172], [-0.8805, 6.991244, 6.219736], [-2.637581, 8.575288, 5.116922], [-4.394232, 4.819628, 5.113852], [0.877354, 5.253716, 14.195969], [-4.393303, 6.940236, 14.581838], [0.877509, 3.067644, 15.123669], [-4.393398, 10.255962, 15.673595], [0.877288, 6.422511, 16.290955], [-4.393408, 8.066246, 16.784538], [0.877117, 4.177205, 17.356532], [2.633842, 5.841734, 17.901857], [-6.15071, 6.412199, 0.303075], [-4.393985, 8.076727, 0.8484], [0.87654, 4.187686, 1.420394], [-4.394155, 5.831422, 1.913977], [0.87653, 1.997971, 2.531337], [-4.394377, 9.186288, 3.081263], [0.876435, 5.313697, 3.623094], [-4.394222, 7.000217, 4.008963], [-6.150235, 7.434305, 13.09108], [-4.393087, 9.23445, 13.08801], [0.877433, 5.262688, 11.985196], [-4.393301, 6.948737, 11.59576], [0.877507, 3.072197, 11.05985], [-4.393476, 10.255496, 10.51775], [-6.150499, 6.430099, 9.886192], [-4.39372, 8.073597, 9.393431], [0.876852, 4.180335, 8.811501], [2.633631, 5.823833, 8.31874], [0.876608, 1.998436, 7.687182], [-4.394375, 9.181736, 7.145081], [0.876433, 5.305195, 6.609172], [-4.3943, 6.991244, 6.219736], [0.876219, 3.019482, 5.116922], [2.633368, 4.819628, 5.113852], [-2.636446, 5.253716, 14.195969], [2.634297, 6.940236, 14.581838], [-2.636291, 3.067644, 15.123669], [-0.879598, 4.700156, 15.673595], [-2.636512, 6.422511, 16.290955], [-0.879608, 2.51044, 16.784538], [-2.636683, 4.177205, 17.356532], [-0.879958, 5.841734, 17.901857], [0.87689, 6.412199, 0.303075], [-0.880185, 2.520921, 0.8484], [-2.63726, 4.187686, 1.420394], [2.633445, 5.831422, 1.913977], [0.87653, 7.553777, 2.531337], [-0.880577, 3.630482, 3.081263], [-2.637365, 5.313697, 3.623094], [-0.880422, 1.444411, 4.008963], [0.877365, 7.434305, 13.09108], [-0.879287, 3.678644, 13.08801], [-2.636367, 5.262688, 11.985196], [2.634299, 6.948737, 11.59576], [-2.636293, 3.072197, 11.05985], [-0.879676, 4.69969, 10.51775], [0.877101, 6.430099, 9.886192], [-0.87992, 2.517791, 9.393431], [-2.636948, 4.180335, 8.811501], [-0.880169, 5.823833, 8.31874], [0.876608, 7.554242, 7.687182], [-0.880575, 3.62593, 7.145081], [-2.637367, 5.305195, 6.609172], [-0.8805, 1.435438, 6.219736], [-2.637581, 3.019482, 5.116922], [-0.880432, 4.819628, 5.113852]]}}, {"cell": "Σ5(310) tilt boundary with one C", "site": "interstitial, 7 neighbours at 1.90–2.13 Å and the next at 3.29", "energy_from_the_grain_eV": -1.055, "dft_version": "0.2.0", "k_mesh": [5, 4, 2], "energy_eV": -492869.60639181454, "stress_GPa": [[-0.4751, 0.0487, -0.0105], [0.0487, 0.0398, -0.0096], [-0.0105, -0.0096, -0.1908]], "total_site_moment_bohr_magnetons": 185.75, "start_made_by": "relaxation in the learned potential PET-OMat", "start_angstrom": {"symbols": ["Co", "Co", "Co", "Co", "Co", "Co", "Co", "Co", "Co", "Co", "Co", "Co", "Co", "Co", "Co", "Co", "Co", "Co", "Co", "Co", "Co", "Co", "Co", "Co", "Co", "Co", "Co", "Co", "Co", "Co", "Co", "Co", "Co", "Co", "Co", "Co", "Co", "Co", "Co", "Co", "Co", "Co", "Co", "Co", "Co", "Co", "Co", "Co", "Co", "Co", "Co", "Co", "Co", "Co", "Co", "Co", "Co", "Co", "Co", "Co", "Co", "Co", "Co", "Co", "Co", "Co", "Co", "Co", "Co", "Co", "Co", "Co", "Co", "Co", "Co", "Co", "Co", "Co", "Co", "Co", "Co", "Co", "Co", "Co", "Co", "Co", "Co", "Co", "Co", "Co", "Co", "Co", "Co", "Co", "Co", "Co", "C"], "cell": [[3.5138, 5.555806, 0.0], [-7.0276, 5.555806, 0.0], [0.0, 1.111161, 18.178242]], "positions": [[-2.622143, 10.803181, 14.206421], [-0.893328, 6.919677, 14.602416], [-2.628831, 8.619583, 15.138227], [-4.397405, 4.721997, 15.729272], [-6.158312, 6.419379, 16.30958], [-0.865647, 8.070256, 16.786395], [-2.641145, 9.729014, 17.37195], [-4.398236, 5.846574, 17.921899], [-2.634579, 6.419908, 0.322686], [-0.878291, 8.080434, 0.856343], [-2.638882, 9.747883, 1.428757], [-0.876702, 5.838743, 1.923979], [-2.636484, 7.56349, 2.540126], [-0.87849, 9.195001, 3.084325], [-6.15212, 5.320736, 3.626817], [-0.877361, 7.00991, 4.008379], [-2.659484, 7.4139, 13.092368], [-1.001369, 9.227519, 13.087272], [-2.621863, 10.813213, 11.979114], [-0.892907, 6.930758, 11.577123], [-2.627915, 8.625229, 11.04822], [-4.397091, 4.722202, 10.468029], [-2.634503, 6.444073, 9.846504], [-0.864532, 8.080646, 9.394688], [-2.638994, 9.73527, 8.799907], [-4.397735, 5.831422, 8.301331], [-2.633282, 7.565938, 7.667723], [-0.87462, 9.188506, 7.140314], [-6.153671, 5.310557, 6.603171], [-0.871324, 7.000814, 6.213249], [-2.636935, 8.582439, 5.113268], [-4.394278, 4.828167, 5.113509], [0.874162, 5.234448, 14.207228], [-4.392662, 6.951165, 14.626419], [0.866209, 3.057805, 15.133902], [-4.390825, 10.2473, 15.679697], [0.885026, 6.423136, 16.293287], [-4.397484, 8.068323, 16.803277], [0.878955, 4.17619, 17.366612], [2.630513, 5.84297, 17.910799], [-6.154846, 6.416105, 0.312831], [-4.39661, 8.080632, 0.861612], [0.876965, 4.191979, 1.428429], [-4.395695, 5.838458, 1.923783], [0.874195, 2.004426, 2.537068], [-4.395643, 9.192843, 3.085748], [0.876473, 5.32223, 3.62675], [-4.394996, 7.008157, 4.008915], [-6.121429, 7.400608, 13.092148], [-4.394045, 9.234119, 13.089335], [0.876442, 5.243998, 11.978733], [-4.392036, 6.962138, 11.552559], [0.867481, 3.063754, 11.05207], [-4.389771, 10.248513, 10.514914], [-6.156942, 6.429411, 9.871285], [-4.396513, 8.079366, 9.376827], [0.877953, 4.182004, 8.805625], [2.630297, 5.826255, 8.314509], [0.872668, 2.004728, 7.681621], [-4.397037, 9.188259, 7.135394], [0.877314, 5.311196, 6.60361], [-4.397782, 7.000607, 6.214455], [0.876869, 3.025934, 5.114701], [2.632737, 4.828053, 5.111118], [-2.647757, 5.298721, 14.22838], [2.647446, 6.908851, 14.584791], [-2.631663, 3.074227, 15.12553], [-0.878109, 4.723225, 15.7225], [-2.635594, 6.433467, 16.333434], [-0.888644, 2.512071, 16.781871], [-2.634493, 4.181344, 17.372615], [-0.871782, 5.849662, 17.917027], [0.879564, 6.415556, 0.309407], [-0.879338, 2.52476, 0.853134], [-2.634792, 4.195457, 1.427909], [2.632261, 5.835959, 1.92057], [0.878796, 7.562115, 2.534138], [-0.879718, 3.637953, 3.084388], [-2.636276, 5.323048, 3.627114], [-0.881011, 1.452626, 4.010838], [0.870936, 7.371061, 13.092218], [-0.758885, 3.668969, 13.085594], [-2.646441, 5.308954, 11.955734], [2.64783, 6.919505, 11.594066], [-2.630214, 3.081857, 11.061529], [-0.876705, 4.723136, 10.474372], [0.884325, 6.43188, 9.888904], [-0.888873, 2.521145, 9.399888], [-2.632837, 4.189211, 8.798124], [-0.870333, 5.834741, 8.305907], [0.880076, 7.560029, 7.686558], [-0.880016, 3.631996, 7.142798], [-2.634754, 5.317904, 6.601101], [-0.881568, 1.441006, 6.218665], [-2.6362, 3.028722, 5.11494], [-0.879092, 4.827186, 5.113375], [-2.638088, 3.746139, 13.09012]]}, "relaxed_by_dft_angstrom": {"symbols": ["Co", "Co", "Co", "Co", "Co", "Co", "Co", "Co", "Co", "Co", "Co", "Co", "Co", "Co", "Co", "Co", "Co", "Co", "Co", "Co", "Co", "Co", "Co", "Co", "Co", "Co", "Co", "Co", "Co", "Co", "Co", "Co", "Co", "Co", "Co", "Co", "Co", "Co", "Co", "Co", "Co", "Co", "Co", "Co", "Co", "Co", "Co", "Co", "Co", "Co", "Co", "Co", "Co", "Co", "Co", "Co", "Co", "Co", "Co", "Co", "Co", "Co", "Co", "Co", "Co", "Co", "Co", "Co", "Co", "Co", "Co", "Co", "Co", "Co", "Co", "Co", "Co", "Co", "Co", "Co", "Co", "Co", "Co", "Co", "Co", "Co", "Co", "Co", "Co", "Co", "Co", "Co", "Co", "Co", "Co", "Co", "C"], "cell": [[3.5138, 5.555806, 0.0], [-7.0276, 5.555806, 0.0], [0.0, 1.111161, 18.178242]], "positions": [[-2.621925, 10.805035, 14.203978], [-0.904316, 6.953375, 14.601039], [-2.633938, 8.623421, 15.127653], [-4.396241, 4.714536, 15.708591], [-6.156854, 6.421252, 16.309181], [-0.872432, 8.074328, 16.800206], [-2.640601, 9.732932, 17.369376], [-4.394205, 5.846872, 17.917703], [-2.634659, 6.419048, 0.32028], [-0.878542, 8.083042, 0.853913], [-2.637914, 9.749705, 1.427487], [-0.877205, 5.83848, 1.920007], [-2.635445, 7.562872, 2.540486], [-0.878763, 9.195579, 3.085439], [-6.15208, 5.321325, 3.626385], [-0.876645, 7.009392, 4.0085], [-2.681906, 7.410735, 13.092189], [-1.02406, 9.16811, 13.08809], [-2.622019, 10.81268, 11.978614], [-0.904361, 6.961279, 11.582575], [-2.633587, 8.627234, 11.059016], [-4.395988, 4.713709, 10.484297], [-2.631969, 6.448723, 9.859727], [-0.871977, 8.082448, 9.381916], [-2.639869, 9.736253, 8.802346], [-4.395318, 5.829447, 8.304379], [-2.633984, 7.563196, 7.669215], [-0.874827, 9.189027, 7.141926], [-6.15207, 5.311028, 6.606648], [-0.871497, 7.000564, 6.215161], [-2.636107, 8.58359, 5.110784], [-4.392753, 4.83139, 5.114945], [0.875008, 5.230398, 14.206423], [-4.395606, 6.960667, 14.634795], [0.871177, 3.060849, 15.128908], [-4.391194, 10.255424, 15.682972], [0.881855, 6.430314, 16.282645], [-4.395584, 8.073896, 16.808009], [0.879848, 4.180177, 17.363823], [2.630084, 5.845294, 17.907107], [-6.152459, 6.416051, 0.312447], [-4.3956, 8.082816, 0.862875], [0.875784, 4.19282, 1.425769], [-4.394652, 5.839417, 1.919911], [0.874372, 2.004934, 2.538652], [-4.39518, 9.192656, 3.086587], [0.876922, 5.320123, 3.624587], [-4.394499, 7.007865, 4.009097], [-6.101529, 7.394967, 13.092126], [-4.389194, 9.257797, 13.089856], [0.874957, 5.237087, 11.976666], [-4.394792, 6.968006, 11.546228], [0.870785, 3.064408, 11.058309], [-4.391312, 10.254557, 10.508584], [-6.157871, 6.429378, 9.870865], [-4.395682, 8.080308, 9.373169], [0.877855, 4.182542, 8.809072], [2.62815, 5.827467, 8.316107], [0.87396, 2.003792, 7.680689], [-4.396816, 9.189659, 7.134761], [0.875438, 5.310098, 6.60775], [-4.397406, 7.002581, 6.21661], [0.873961, 3.025866, 5.111241], [2.632031, 4.829717, 5.112498], [-2.647215, 5.289982, 14.234185], [2.662111, 6.934451, 14.590705], [-2.630605, 3.074776, 15.117385], [-0.877446, 4.714559, 15.699404], [-2.63296, 6.438904, 16.319885], [-0.88309, 2.51682, 16.796375], [-2.633948, 4.180244, 17.365243], [-0.873722, 5.848607, 17.909113], [0.877967, 6.41554, 0.304348], [-0.878587, 2.527085, 0.851933], [-2.634467, 4.194707, 1.424493], [2.632163, 5.836863, 1.918551], [0.878158, 7.561332, 2.532881], [-0.880543, 3.637417, 3.085352], [-2.635558, 5.321614, 3.624846], [-0.88305, 1.451861, 4.010393], [0.8752, 7.337919, 13.094643], [-0.738026, 3.616972, 13.089296], [-2.647187, 5.29427, 11.950268], [2.661211, 6.941324, 11.593236], [-2.630357, 3.075748, 11.06905], [-0.877653, 4.713977, 10.493321], [0.881575, 6.437981, 9.899502], [-0.883938, 2.524349, 9.386418], [-2.633251, 4.18637, 8.804972], [-0.871109, 5.833474, 8.314263], [0.878174, 7.557784, 7.693432], [-0.881739, 3.633732, 7.144302], [-2.633311, 5.316183, 6.607183], [-0.884501, 1.443385, 6.219079], [-2.635982, 3.029036, 5.117053], [-0.879073, 4.8289, 5.113116], [-2.638466, 3.735308, 13.090743]]}}, {"cell": "Σ5(310) tilt boundary with one C", "site": "interstitial, 7 neighbours at 2.01–2.10 Å and the next at 2.54", "energy_from_the_grain_eV": -0.801, "dft_version": "0.2.0", "k_mesh": [5, 4, 2], "energy_eV": -492869.3557814597, "stress_GPa": [[-0.1502, 0.0495, -0.008], [0.0495, 0.97, -0.0105], [-0.008, -0.0105, 0.05]], "total_site_moment_bohr_magnetons": 186.34, "start_made_by": "relaxation in the learned potential PET-OMat", "start_angstrom": {"symbols": ["Co", "Co", "Co", "Co", "Co", "Co", "Co", "Co", "Co", "Co", "Co", "Co", "Co", "Co", "Co", "Co", "Co", "Co", "Co", "Co", "Co", "Co", "Co", "Co", "Co", "Co", "Co", "Co", "Co", "Co", "Co", "Co", "Co", "Co", "Co", "Co", "Co", "Co", "Co", "Co", "Co", "Co", "Co", "Co", "Co", "Co", "Co", "Co", "Co", "Co", "Co", "Co", "Co", "Co", "Co", "Co", "Co", "Co", "Co", "Co", "Co", "Co", "Co", "Co", "Co", "Co", "Co", "Co", "Co", "Co", "Co", "Co", "Co", "Co", "Co", "Co", "Co", "Co", "Co", "Co", "Co", "Co", "Co", "Co", "Co", "Co", "Co", "Co", "Co", "Co", "Co", "Co", "Co", "Co", "Co", "Co", "C"], "cell": [[3.5138, 5.555806, 0.0], [-7.0276, 5.555806, 0.0], [0.0, 1.111161, 18.178242]], "positions": [[-2.654325, 10.812266, 14.212415], [-0.879205, 6.930645, 14.598366], [-2.626103, 8.623904, 15.138421], [-4.394635, 4.707665, 15.683776], [-6.148939, 6.423807, 16.30148], [-0.877644, 8.068225, 16.793355], [-2.626804, 9.733125, 17.375657], [-4.392294, 5.842834, 17.913257], [-2.634334, 6.414026, 0.31345], [-0.87725, 8.078653, 0.86019], [-2.635083, 9.746974, 1.430458], [-0.878648, 5.833682, 1.922657], [-2.635837, 7.558221, 2.538514], [-0.878216, 9.190679, 3.087866], [-6.148998, 5.318634, 3.629944], [-0.879221, 7.005158, 4.013457], [-2.631849, 7.440745, 13.094992], [-0.887578, 9.249241, 13.092628], [-2.649148, 10.821364, 11.978706], [-0.879224, 6.940719, 11.587456], [-2.624621, 8.629481, 11.05305], [-4.393035, 4.708658, 10.515381], [-2.634868, 6.428248, 9.881731], [-0.876663, 8.078102, 9.393488], [-2.628239, 9.738943, 8.802339], [-4.393194, 5.826858, 8.317417], [-2.634268, 7.55829, 7.688456], [-0.877615, 9.185611, 7.143095], [-6.148995, 5.311611, 6.605946], [-0.879575, 6.994863, 6.222226], [-2.634824, 8.579994, 5.119024], [-4.390792, 4.825745, 5.11628], [0.899751, 5.249294, 14.212212], [-4.389129, 6.93971, 14.589673], [0.86911, 3.067561, 15.147469], [-4.390593, 10.253594, 15.742816], [0.879615, 6.424276, 16.298329], [-4.390385, 8.064294, 16.796507], [0.870493, 4.179161, 17.378659], [2.635536, 5.84654, 17.917554], [-6.148529, 6.414341, 0.316045], [-4.391474, 8.079563, 0.856242], [0.877341, 4.190462, 1.430338], [-4.391716, 5.83466, 1.922047], [0.878649, 2.001911, 2.536896], [-4.392741, 9.19053, 3.086843], [0.877225, 5.318854, 3.630592], [-4.392598, 7.005665, 4.013513], [-6.11104, 7.480151, 13.095771], [-4.381503, 9.253762, 13.089116], [0.896444, 5.258815, 11.978282], [-4.389271, 6.950369, 11.595314], [0.868607, 3.072864, 11.04517], [-4.390144, 10.251126, 10.463394], [-6.150332, 6.432198, 9.886827], [-4.391088, 8.0733, 9.391206], [0.872255, 4.184937, 8.799611], [2.63556, 5.830987, 8.312702], [0.87896, 2.003391, 7.682772], [-4.390775, 9.186804, 7.145983], [0.87683, 5.310711, 6.606308], [-4.389207, 6.996385, 6.222505], [0.878101, 3.024075, 5.120912], [2.634848, 4.823931, 5.116167], [-2.635425, 5.25759, 14.20335], [2.633456, 6.940342, 14.549109], [-2.632348, 3.072878, 15.139075], [-0.876659, 4.700735, 15.684925], [-2.635208, 6.418869, 16.305521], [-0.879443, 2.509802, 16.795243], [-2.635622, 4.178655, 17.369189], [-0.878296, 5.844904, 17.911426], [0.877275, 6.413674, 0.316479], [-0.881213, 2.520548, 0.856468], [-2.634605, 4.189788, 1.428634], [2.634456, 5.834875, 1.925007], [0.877841, 7.55767, 2.539191], [-0.878814, 3.634793, 3.08853], [-2.636103, 5.318756, 3.627346], [-0.877526, 1.449651, 4.011971], [0.836758, 7.475594, 13.095355], [-0.875112, 3.709873, 13.092814], [-2.635501, 5.266662, 11.988221], [2.634105, 6.950758, 11.63939], [-2.631637, 3.077972, 11.053243], [-0.877755, 4.701434, 10.515665], [0.881398, 6.433011, 9.889598], [-0.879402, 2.519084, 9.392014], [-2.634557, 4.184262, 8.808324], [-0.876782, 5.829386, 8.319746], [0.878226, 7.558684, 7.682731], [-0.879942, 3.628459, 7.146486], [-2.63529, 5.309357, 6.611033], [-0.878385, 1.440483, 6.218709], [-2.63548, 3.022979, 5.120183], [-0.880822, 4.824969, 5.116198], [2.63171, 5.620193, 13.092774]]}, "relaxed_by_dft_angstrom": {"symbols": ["Co", "Co", "Co", "Co", "Co", "Co", "Co", "Co", "Co", "Co", "Co", "Co", "Co", "Co", "Co", "Co", "Co", "Co", "Co", "Co", "Co", "Co", "Co", "Co", "Co", "Co", "Co", "Co", "Co", "Co", "Co", "Co", "Co", "Co", "Co", "Co", "Co", "Co", "Co", "Co", "Co", "Co", "Co", "Co", "Co", "Co", "Co", "Co", "Co", "Co", "Co", "Co", "Co", "Co", "Co", "Co", "Co", "Co", "Co", "Co", "Co", "Co", "Co", "Co", "Co", "Co", "Co", "Co", "Co", "Co", "Co", "Co", "Co", "Co", "Co", "Co", "Co", "Co", "Co", "Co", "Co", "Co", "Co", "Co", "Co", "Co", "Co", "Co", "Co", "Co", "Co", "Co", "Co", "Co", "Co", "Co", "C"], "cell": [[3.5138, 5.555806, 0.0], [-7.0276, 5.555806, 0.0], [0.0, 1.111161, 18.178242]], "positions": [[-2.668499, 10.803713, 14.218005], [-0.875873, 6.932685, 14.594076], [-2.634782, 8.623811, 15.126479], [-4.399006, 4.709952, 15.676667], [-6.148663, 6.428096, 16.289822], [-0.877744, 8.068918, 16.793629], [-2.624922, 9.73377, 17.37378], [-4.393315, 5.840982, 17.910984], [-2.632475, 6.414259, 0.311443], [-0.877911, 8.078287, 0.860309], [-2.635389, 9.74644, 1.42775], [-0.878636, 5.833029, 1.921423], [-2.636604, 7.557444, 2.538726], [-0.878448, 9.189399, 3.088777], [-6.147607, 5.316555, 3.628014], [-0.882294, 7.00335, 4.01381], [-2.620933, 7.445355, 13.096038], [-0.87991, 9.240318, 13.093815], [-2.663866, 10.810396, 11.971195], [-0.875379, 6.941432, 11.593775], [-2.635409, 8.626423, 11.066735], [-4.397578, 4.708267, 10.521732], [-2.63647, 6.427028, 9.88725], [-0.877148, 8.07563, 9.394021], [-2.627219, 9.737122, 8.803633], [-4.394056, 5.8223, 8.318573], [-2.631593, 7.557573, 7.690128], [-0.880954, 9.184887, 7.14255], [-6.150405, 5.312117, 6.608893], [-0.878491, 6.995982, 6.223597], [-2.634595, 8.580787, 5.11813], [-4.390619, 4.828515, 5.117757], [0.918164, 5.25209, 14.216656], [-4.388733, 6.945404, 14.581378], [0.883486, 3.077495, 15.127671], [-4.389874, 10.240976, 15.740414], [0.880928, 6.426808, 16.292101], [-4.389293, 8.059293, 16.804827], [0.870566, 4.178241, 17.377022], [2.63627, 5.849147, 17.917393], [-6.149901, 6.413992, 0.314025], [-4.390583, 8.081303, 0.85331], [0.877365, 4.190173, 1.426712], [-4.391713, 5.834683, 1.919308], [0.879966, 2.002102, 2.536853], [-4.392793, 9.190012, 3.086605], [0.877427, 5.316184, 3.628853], [-4.393, 7.004792, 4.014063], [-6.137257, 7.471562, 13.096549], [-4.391155, 9.172535, 13.089116], [0.914092, 5.257787, 11.974415], [-4.388678, 6.954207, 11.606907], [0.882998, 3.079669, 11.066898], [-4.390422, 10.235325, 10.46341], [-6.150521, 6.435959, 9.896357], [-4.390133, 8.064863, 9.379746], [0.872839, 4.180947, 8.799692], [2.636481, 5.831961, 8.310922], [0.876782, 2.002718, 7.681968], [-4.389357, 9.18824, 7.147869], [0.877169, 5.306874, 6.612075], [-4.38673, 6.99811, 6.224747], [0.878064, 3.022467, 5.121518], [2.634741, 4.824404, 5.115721], [-2.638516, 5.260072, 14.204218], [2.630506, 6.971308, 14.59161], [-2.640949, 3.082503, 15.133618], [-0.871516, 4.702482, 15.676238], [-2.635983, 6.420536, 16.300733], [-0.880718, 2.518478, 16.801166], [-2.636533, 4.181208, 17.366396], [-0.877953, 5.843575, 17.908], [0.876727, 6.416204, 0.312855], [-0.880744, 2.522502, 0.861209], [-2.635042, 4.188262, 1.42645], [2.634146, 5.83488, 1.922675], [0.877525, 7.555321, 2.542815], [-0.879241, 3.633302, 3.090853], [-2.636963, 5.315217, 3.626294], [-0.875096, 1.44626, 4.011982], [0.850914, 7.483697, 13.096089], [-0.876298, 3.734336, 13.097073], [-2.638002, 5.267594, 11.987244], [2.63016, 6.977006, 11.601217], [-2.639688, 3.086275, 11.060413], [-0.872121, 4.700332, 10.523457], [0.88332, 6.434146, 9.895737], [-0.880876, 2.525261, 9.384362], [-2.636746, 4.184272, 8.810954], [-0.877324, 5.8248, 8.323075], [0.876101, 7.561771, 7.688068], [-0.87954, 3.628462, 7.141128], [-2.633641, 5.305198, 6.614583], [-0.884928, 1.442959, 6.218778], [-2.637325, 3.022519, 5.116183], [-0.880333, 4.828397, 5.115431], [2.646348, 5.633599, 13.089674]]}}, {"cell": "Σ5(310) tilt boundary with one C", "site": "interstitial, 6 neighbours at 1.87–2.03 Å and the next at 2.81", "energy_from_the_grain_eV": -0.393, "dft_version": "0.2.0", "k_mesh": [5, 4, 2], "energy_eV": -492868.94245187665, "stress_GPa": [[-0.7363, 0.0685, -0.0124], [0.0685, 0.1013, -0.1835], [-0.0124, -0.1835, -0.2865]], "total_site_moment_bohr_magnetons": 185.42, "start_made_by": "relaxation in the learned potential PET-OMat", "start_angstrom": {"symbols": ["Co", "Co", "Co", "Co", "Co", "Co", "Co", "Co", "Co", "Co", "Co", "Co", "Co", "Co", "Co", "Co", "Co", "Co", "Co", "Co", "Co", "Co", "Co", "Co", "Co", "Co", "Co", "Co", "Co", "Co", "Co", "Co", "Co", "Co", "Co", "Co", "Co", "Co", "Co", "Co", "Co", "Co", "Co", "Co", "Co", "Co", "Co", "Co", "Co", "Co", "Co", "Co", "Co", "Co", "Co", "Co", "Co", "Co", "Co", "Co", "Co", "Co", "Co", "Co", "Co", "Co", "Co", "Co", "Co", "Co", "Co", "Co", "Co", "Co", "Co", "Co", "Co", "Co", "Co", "Co", "Co", "Co", "Co", "Co", "Co", "Co", "Co", "Co", "Co", "Co", "Co", "Co", "Co", "Co", "Co", "Co", "C"], "cell": [[3.5138, 5.555806, 0.0], [-7.0276, 5.555806, 0.0], [0.0, 1.111161, 18.178242]], "positions": [[-2.630051, 10.80348, 14.197283], [-0.881553, 6.934094, 14.578641], [-2.634149, 8.619104, 15.122385], [-4.390046, 4.694919, 15.677428], [-6.148328, 6.416326, 16.283168], [-0.882296, 8.058853, 16.779293], [-2.63996, 9.729573, 17.348224], [-4.39293, 5.8354, 17.903333], [-2.644478, 6.403174, 0.303044], [-0.903428, 8.059446, 0.822724], [-2.636795, 9.735751, 1.40668], [-0.872495, 5.847469, 1.900982], [-2.650225, 7.539371, 2.528312], [-0.976067, 9.180916, 3.106856], [-6.170586, 5.320677, 3.610935], [-0.872998, 6.982989, 4.022874], [-2.636199, 7.434584, 13.094254], [-0.878701, 9.235492, 13.090329], [-2.632914, 10.82328, 11.990808], [-0.879823, 6.95517, 11.603191], [-2.634, 8.635287, 11.071135], [-4.390885, 4.70871, 10.526636], [-2.63583, 6.441019, 9.896648], [-0.879266, 8.084315, 9.406857], [-2.635839, 9.747763, 8.830385], [-4.391499, 5.839299, 8.328303], [-2.634101, 7.567834, 7.700985], [-0.878916, 9.197979, 7.167736], [-6.169591, 5.321588, 6.641342], [-0.867607, 7.016587, 6.237267], [-2.64512, 8.558918, 5.119689], [-4.450202, 4.852592, 5.155405], [0.872911, 5.247352, 14.197328], [-4.391012, 6.93554, 14.579655], [0.877588, 3.064026, 15.12151], [-4.392112, 10.250012, 15.663935], [0.876985, 6.416101, 16.280194], [-4.391406, 8.06001, 16.777826], [0.882683, 4.177753, 17.347613], [2.636079, 5.841339, 17.888149], [-6.143922, 6.406023, 0.287346], [-4.392875, 8.077124, 0.840766], [0.881718, 4.194486, 1.408816], [-4.414464, 5.846896, 1.906332], [0.875597, 1.990009, 2.501784], [-4.394628, 9.184904, 3.075377], [0.900187, 5.317069, 3.621368], [-4.428223, 7.012119, 4.015865], [-6.14803, 7.433446, 13.094806], [-4.39171, 9.235884, 13.090667], [0.876567, 5.267508, 11.992338], [-4.391659, 6.955344, 11.603123], [0.877785, 3.079045, 11.073022], [-4.392877, 10.262061, 10.532402], [-6.146854, 6.441549, 9.899949], [-4.3925, 8.08389, 9.407781], [0.87826, 4.192056, 8.832355], [2.635092, 5.841588, 8.347242], [0.873805, 2.011353, 7.703566], [-4.393291, 9.195264, 7.173422], [0.893843, 5.319525, 6.643476], [-4.395519, 7.013604, 6.234196], [0.878533, 3.024454, 5.139419], [2.636672, 4.811383, 5.127456], [-2.636235, 5.249463, 14.199276], [2.634418, 6.93207, 14.573675], [-2.636221, 3.063869, 15.126484], [-0.882822, 4.696696, 15.677655], [-2.636987, 6.41569, 16.293495], [-0.877282, 2.505579, 16.771588], [-2.638365, 4.176046, 17.366927], [-0.882636, 5.838788, 17.904881], [0.879068, 6.404646, 0.27597], [-0.856823, 2.509632, 0.812346], [-2.641568, 4.193015, 1.422604], [2.646535, 5.825185, 1.894275], [0.89484, 7.454138, 2.47156], [-0.783614, 3.629518, 3.109946], [-2.6424, 5.407064, 3.721496], [-0.846097, 1.417638, 4.025999], [0.875442, 7.436488, 13.095868], [-0.878694, 3.677847, 13.09025], [-2.635108, 5.267681, 11.992102], [2.633421, 6.953428, 11.605916], [-2.635761, 3.079622, 11.068783], [-0.880324, 4.709387, 10.527855], [0.874774, 6.439793, 9.900141], [-0.87906, 2.530272, 9.411484], [-2.636719, 4.196358, 8.822236], [-0.882251, 5.836102, 8.327593], [0.879542, 7.568245, 7.714136], [-0.879984, 3.634875, 7.169345], [-2.636157, 5.327742, 6.611267], [-0.88753, 1.446641, 6.23506], [-2.63228, 3.084402, 5.187003], [-0.828455, 4.850426, 5.15853], [-2.636504, 3.57236, 3.27551]]}, "relaxed_by_dft_angstrom": {"symbols": ["Co", "Co", "Co", "Co", "Co", "Co", "Co", "Co", "Co", "Co", "Co", "Co", "Co", "Co", "Co", "Co", "Co", "Co", "Co", "Co", "Co", "Co", "Co", "Co", "Co", "Co", "Co", "Co", "Co", "Co", "Co", "Co", "Co", "Co", "Co", "Co", "Co", "Co", "Co", "Co", "Co", "Co", "Co", "Co", "Co", "Co", "Co", "Co", "Co", "Co", "Co", "Co", "Co", "Co", "Co", "Co", "Co", "Co", "Co", "Co", "Co", "Co", "Co", "Co", "Co", "Co", "Co", "Co", "Co", "Co", "Co", "Co", "Co", "Co", "Co", "Co", "Co", "Co", "Co", "Co", "Co", "Co", "Co", "Co", "Co", "Co", "Co", "Co", "Co", "Co", "Co", "Co", "Co", "Co", "Co", "Co", "C"], "cell": [[3.5138, 5.555806, 0.0], [-7.0276, 5.555806, 0.0], [0.0, 1.111161, 18.178242]], "positions": [[-2.627018, 10.802213, 14.196482], [-0.880875, 6.934934, 14.581144], [-2.631872, 8.619056, 15.120577], [-4.388606, 4.696349, 15.67632], [-6.145652, 6.417351, 16.282143], [-0.881793, 8.05934, 16.784121], [-2.636212, 9.725938, 17.346077], [-4.390525, 5.835514, 17.898623], [-2.642842, 6.399763, 0.300263], [-0.894774, 8.063502, 0.838225], [-2.642839, 9.731913, 1.391771], [-0.884739, 5.824242, 1.904494], [-2.65568, 7.544888, 2.533975], [-0.979329, 9.168015, 3.120777], [-6.176278, 5.305419, 3.605998], [-0.862916, 6.987596, 4.010045], [-2.633644, 7.43132, 13.094349], [-0.876828, 9.236524, 13.086294], [-2.632086, 10.823344, 11.988902], [-0.879606, 6.959739, 11.600482], [-2.635011, 8.636196, 11.07159], [-4.390646, 4.713017, 10.52518], [-2.634832, 6.445664, 9.891634], [-0.878745, 8.089403, 9.404958], [-2.64058, 9.74829, 8.834048], [-4.395688, 5.841877, 8.328897], [-2.636667, 7.567207, 7.694854], [-0.887768, 9.206472, 7.168177], [-6.180731, 5.318336, 6.64615], [-0.866527, 7.025633, 6.231192], [-2.644518, 8.552562, 5.112171], [-4.465603, 4.870427, 5.157004], [0.87173, 5.245572, 14.194749], [-4.38942, 6.937381, 14.580036], [0.876428, 3.062049, 15.120195], [-4.391242, 10.250262, 15.660516], [0.875618, 6.415017, 16.277751], [-4.389895, 8.05969, 16.778627], [0.881885, 4.173575, 17.344393], [2.638085, 5.836571, 17.883335], [-6.143572, 6.405023, 0.288081], [-4.392032, 8.068755, 0.839824], [0.890976, 4.190393, 1.394828], [-4.402568, 5.829582, 1.914605], [0.880681, 1.995021, 2.508521], [-4.391819, 9.180909, 3.078627], [0.907518, 5.297311, 3.60208], [-4.432152, 7.018733, 4.011427], [-6.146562, 7.429548, 13.094416], [-4.391075, 9.237594, 13.089614], [0.872617, 5.267464, 11.988946], [-4.389818, 6.95977, 11.602247], [0.877239, 3.078983, 11.073399], [-4.393772, 10.266772, 10.532055], [-6.149348, 6.443801, 9.898998], [-4.393805, 8.086735, 9.408223], [0.880099, 4.195902, 8.835096], [2.633107, 5.847409, 8.344201], [0.87264, 2.01537, 7.704346], [-4.39679, 9.195176, 7.166453], [0.90347, 5.325283, 6.644081], [-4.4053, 7.014003, 6.233659], [0.874144, 3.025436, 5.132611], [2.635899, 4.805038, 5.126901], [-2.636611, 5.248174, 14.196922], [2.634896, 6.931311, 14.575116], [-2.636333, 3.06267, 15.125137], [-0.88291, 4.695834, 15.674965], [-2.63622, 6.415875, 16.292523], [-0.877786, 2.504818, 16.776286], [-2.63861, 4.174631, 17.363495], [-0.8838, 5.83876, 17.897781], [0.878397, 6.39448, 0.273435], [-0.865165, 2.515804, 0.827528], [-2.64427, 4.193013, 1.430922], [2.649953, 5.817714, 1.885672], [0.893137, 7.45085, 2.459829], [-0.785171, 3.622151, 3.12037], [-2.642469, 5.391277, 3.710872], [-0.855252, 1.414711, 4.014655], [0.873723, 7.43373, 13.09602], [-0.880673, 3.677907, 13.090563], [-2.634183, 5.268757, 11.987734], [2.632912, 6.955436, 11.60688], [-2.635651, 3.080766, 11.067629], [-0.880845, 4.713401, 10.523648], [0.875554, 6.445703, 9.898387], [-0.879333, 2.533392, 9.410572], [-2.635368, 4.19926, 8.816882], [-0.876806, 5.845077, 8.324045], [0.881598, 7.581141, 7.705994], [-0.869421, 3.648427, 7.171862], [-2.63415, 5.328076, 6.615017], [-0.882233, 1.457754, 6.226997], [-2.632838, 3.109371, 5.242686], [-0.811641, 4.863832, 5.158724], [-2.639458, 3.545107, 3.354566]]}}, {"cell": "clean Σ5(100) twist boundary", "dft_version": "0.2.0", "k_mesh": [4, 4, 2], "energy_eV": -513145.8008726877, "stress_GPa": [[2.1205, -0.0032, 0.052], [-0.0032, 2.1253, -0.1039], [0.052, -0.1039, 0.7762]], "total_site_moment_bohr_magnetons": 195.7, "start_made_by": "relaxation in the learned potential PET-OMat", "start_angstrom": {"symbols": ["Co", "Co", "Co", "Co", "Co", "Co", "Co", "Co", "Co", "Co", "Co", "Co", "Co", "Co", "Co", "Co", "Co", "Co", "Co", "Co", "Co", "Co", "Co", "Co", "Co", "Co", "Co", "Co", "Co", "Co", "Co", "Co", "Co", "Co", "Co", "Co", "Co", "Co", "Co", "Co", "Co", "Co", "Co", "Co", "Co", "Co", "Co", "Co", "Co", "Co", "Co", "Co", "Co", "Co", "Co", "Co", "Co", "Co", "Co", "Co", "Co", "Co", "Co", "Co", "Co", "Co", "Co", "Co", "Co", "Co", "Co", "Co", "Co", "Co", "Co", "Co", "Co", "Co", "Co", "Co", "Co", "Co", "Co", "Co", "Co", "Co", "Co", "Co", "Co", "Co", "Co", "Co", "Co", "Co", "Co", "Co", "Co", "Co", "Co", "Co"], "cell": [[7.453895, -2.484632, 0.0], [2.484632, 7.453895, 0.0], [0.041411, -0.082821, 18.012229]], "positions": [[7.555285, 2.411191, 14.566749], [2.457577, 2.412761, 14.564645], [2.53662, 4.83325, 14.547994], [4.999454, 2.428413, 14.39701], [7.508661, -0.006897, 14.579157], [8.761604, 3.664341, 16.238944], [3.777966, 3.635213, 16.248772], [6.243269, 1.19243, 16.242713], [1.264661, 1.160509, 16.253542], [1.291151, 3.660859, 16.351185], [2.486001, 7.464932, 0.010518], [7.440442, 0.000803, 0.009139], [7.444361, 2.511895, 0.010707], [2.500426, 2.479785, 0.010321], [2.503322, 4.995065, 0.011922], [1.223394, 1.243916, 1.786878], [1.245772, 3.738006, 1.681547], [8.720062, 3.747938, 1.788441], [3.739682, 3.717143, 1.787354], [6.204811, 1.275381, 1.787699], [2.422438, 2.496818, 3.469056], [2.486878, 4.914631, 3.468794], [2.488417, 7.46432, 3.637353], [7.458682, 0.075435, 3.467399], [7.521989, 2.493816, 3.467871], [2.769241, 5.7717, 12.472725], [7.165768, -0.792041, 12.474829], [6.664953, 2.788164, 12.49148], [8.703415, 1.23207, 12.642464], [3.291428, 2.215989, 12.460317], [6.980185, 1.015601, 10.80053], [1.482067, 2.015431, 10.790702], [8.460918, 2.968712, 10.796761], [2.963584, 3.974241, 10.785932], [7.464391, -2.47404, 10.688289], [8.698516, 1.25148, 9.016727], [3.215246, 2.239615, 9.018106], [2.741839, 5.705359, 9.016538], [7.203685, -0.715155, 9.016925], [6.733015, 2.747258, 9.015323], [2.964139, 3.974005, 7.240367], [4.972838, 2.495453, 7.345698], [6.980726, 1.01503, 7.238804], [1.48323, 2.018467, 7.239891], [8.462793, 2.970995, 7.239546], [7.170519, -0.787765, 5.558189], [6.658802, 2.782363, 5.558451], [8.699477, 1.253781, 5.389892], [3.285895, 2.209428, 5.559846], [2.773953, 5.778308, 5.559375], [2.586021, -0.073441, 14.566749], [7.426841, 4.897393, 14.564645], [5.021252, -0.136013, 14.547994], [2.514822, 7.397676, 14.39701], [5.024029, 4.962367, 14.579157], [3.792341, 1.17971, 16.238944], [6.262598, -1.33405, 16.248772], [3.758637, 6.161694, 16.242713], [6.233924, 3.645141, 16.253542], [6.260415, 6.145491, 16.351185], [4.970633, 2.495669, 0.010518], [4.95581, 4.970066, 0.009139], [2.475097, 0.027263, 0.010707], [7.469689, 4.964416, 0.010321], [4.987954, 0.025801, 0.011922], [6.192657, 3.728548, 1.786878], [6.215035, 6.222638, 1.681547], [3.750799, 1.263307, 1.788441], [6.224313, -1.25212, 1.787354], [3.720179, 6.244645, 1.787699], [7.391701, 4.98145, 3.469056], [4.97151, -0.054632, 3.468794], [4.973049, 2.495057, 3.637353], [4.97405, 5.044698, 3.467399], [2.552725, 0.009185, 3.467871], [5.253872, 0.802436, 12.472725], [4.681136, 4.177223, 12.474829], [1.69569, 0.303532, 12.49148], [3.734152, -1.252562, 12.642464], [8.260691, 4.700621, 12.460317], [4.495553, 5.984865, 10.80053], [6.451331, 4.500063, 10.790702], [3.491655, 0.48408, 10.796761], [5.448216, -0.995022, 10.785932], [4.979759, 2.495223, 10.688289], [3.729253, -1.233151, 9.016727], [8.184509, 4.724247, 9.018106], [5.226471, 0.736095, 9.016538], [4.719053, 4.254109, 9.016925], [1.763752, 0.262626, 9.015323], [5.448771, -0.995259, 7.240367], [7.45747, -2.473811, 7.345698], [4.496095, 5.984294, 7.238804], [6.452494, 4.503098, 7.239891], [3.49353, 0.486364, 7.239546], [4.685887, 4.181498, 5.558189], [1.689539, 0.297731, 5.558451], [3.730213, -1.230851, 5.389892], [8.255159, 4.69406, 5.559846], [5.258585, 0.809045, 5.559375]]}, "relaxed_by_dft_angstrom": {"symbols": ["Co", "Co", "Co", "Co", "Co", "Co", "Co", "Co", "Co", "Co", "Co", "Co", "Co", "Co", "Co", "Co", "Co", "Co", "Co", "Co", "Co", "Co", "Co", "Co", "Co", "Co", "Co", "Co", "Co", "Co", "Co", "Co", "Co", "Co", "Co", "Co", "Co", "Co", "Co", "Co", "Co", "Co", "Co", "Co", "Co", "Co", "Co", "Co", "Co", "Co", "Co", "Co", "Co", "Co", "Co", "Co", "Co", "Co", "Co", "Co", "Co", "Co", "Co", "Co", "Co", "Co", "Co", "Co", "Co", "Co", "Co", "Co", "Co", "Co", "Co", "Co", "Co", "Co", "Co", "Co", "Co", "Co", "Co", "Co", "Co", "Co", "Co", "Co", "Co", "Co", "Co", "Co", "Co", "Co", "Co", "Co", "Co", "Co", "Co", "Co"], "cell": [[7.453895, -2.484632, 0.0], [2.484632, 7.453895, 0.0], [0.041411, -0.082821, 18.012229]], "positions": [[7.574829, 2.418711, 14.557733], [2.432145, 2.408647, 14.555177], [2.541164, 4.8124, 14.54188], [4.997622, 2.438359, 14.390403], [7.501468, 0.018266, 14.568661], [8.760157, 3.667073, 16.238679], [3.775393, 3.638, 16.252567], [6.242209, 1.196888, 16.241998], [1.262055, 1.164891, 16.256473], [1.288668, 3.663792, 16.35432], [2.48478, 7.466717, 0.010639], [7.432556, 0.006865, 0.010212], [7.447611, 2.520779, 0.010316], [2.496038, 2.474037, 0.010935], [2.510206, 4.99364, 0.011153], [1.222444, 1.245851, 1.785334], [1.245297, 3.739597, 1.678866], [8.720533, 3.748169, 1.787261], [3.738557, 3.717602, 1.785328], [6.205424, 1.27712, 1.787202], [2.399749, 2.491655, 3.476951], [2.492056, 4.89271, 3.477289], [2.486952, 7.46588, 3.64385], [7.45224, 0.099365, 3.477366], [7.544876, 2.500732, 3.477572], [2.786984, 5.782823, 12.481741], [7.147217, -0.809918, 12.484297], [6.650999, 2.804309, 12.497594], [8.710272, 1.224636, 12.649071], [3.307243, 2.195138, 12.470813], [6.981502, 1.012804, 10.800795], [1.482753, 2.0117, 10.786907], [8.463848, 2.965188, 10.797476], [2.965526, 3.969527, 10.783001], [7.465246, -2.477787, 10.685154], [8.699212, 1.249433, 9.016606], [3.215365, 2.22967, 9.017033], [2.750897, 5.702629, 9.016929], [7.196454, -0.715217, 9.016311], [6.736006, 2.75362, 9.016092], [2.965117, 3.972084, 7.241911], [4.973826, 2.494118, 7.348379], [6.981194, 1.015268, 7.239984], [1.482923, 2.017292, 7.241917], [8.464552, 2.970443, 7.240043], [7.152775, -0.802818, 5.550295], [6.644372, 2.799658, 5.549956], [8.699845, 1.251672, 5.383395], [3.301175, 2.189917, 5.549879], [2.793218, 5.792469, 5.549673], [2.605566, -0.06592, 14.557733], [7.401409, 4.893279, 14.555177], [5.025795, -0.156864, 14.54188], [2.51299, 7.407622, 14.390403], [5.016837, 4.987529, 14.568661], [3.790894, 1.182442, 16.238679], [6.260024, -1.331263, 16.252567], [3.757577, 6.166151, 16.241998], [6.231318, 3.649522, 16.256473], [6.257931, 6.148423, 16.35432], [4.969412, 2.497453, 0.010639], [4.947925, 4.976129, 0.010212], [2.478348, 0.036147, 0.010316], [7.465301, 4.958669, 0.010935], [4.994838, 0.024376, 0.011153], [6.191707, 3.730483, 1.785334], [6.21456, 6.224229, 1.678866], [3.751269, 1.263538, 1.787261], [6.223189, -1.251661, 1.785328], [3.720792, 6.246383, 1.787202], [7.369012, 4.976286, 3.476951], [4.976688, -0.076554, 3.477289], [4.971583, 2.496616, 3.64385], [4.967609, 5.068629, 3.477366], [2.575613, 0.016101, 3.477572], [5.271616, 0.813559, 12.481741], [4.662586, 4.159346, 12.484297], [1.681735, 0.319677, 12.497594], [3.741009, -1.259995, 12.649071], [8.276506, 4.679769, 12.470813], [4.49687, 5.982068, 10.800795], [6.452016, 4.496331, 10.786907], [3.494584, 0.480557, 10.797476], [5.450158, -0.999736, 10.783001], [4.980614, 2.491477, 10.685154], [3.729948, -1.235199, 9.016606], [8.184628, 4.714302, 9.017033], [5.235528, 0.733366, 9.016929], [4.711823, 4.254047, 9.016311], [1.766742, 0.268989, 9.016092], [5.449749, -0.99718, 7.241911], [7.458458, -2.475146, 7.348379], [4.496562, 5.984532, 7.239984], [6.452186, 4.501924, 7.241917], [3.495288, 0.485811, 7.240043], [4.668143, 4.166445, 5.550295], [1.675108, 0.315026, 5.549956], [3.730581, -1.232959, 5.383395], [8.270438, 4.674549, 5.549879], [5.27785, 0.823206, 5.549673]]}}, {"cell": "Σ5(100) twist boundary with one C", "site": "interstitial, 6 neighbours at 1.93–2.03 Å and the next at 2.37", "energy_from_the_grain_eV": -0.806, "dft_version": "0.2.0", "k_mesh": [4, 4, 2], "energy_eV": -513396.55416328495, "stress_GPa": [[1.4962, 0.0705, -0.2493], [0.0705, 1.7583, 0.1158], [-0.2493, 0.1158, 0.1097]], "total_site_moment_bohr_magnetons": 194.29, "start_made_by": "relaxation in the learned potential PET-OMat", "start_angstrom": {"symbols": ["Co", "Co", "Co", "Co", "Co", "Co", "Co", "Co", "Co", "Co", "Co", "Co", "Co", "Co", "Co", "Co", "Co", "Co", "Co", "Co", "Co", "Co", "Co", "Co", "Co", "Co", "Co", "Co", "Co", "Co", "Co", "Co", "Co", "Co", "Co", "Co", "Co", "Co", "Co", "Co", "Co", "Co", "Co", "Co", "Co", "Co", "Co", "Co", "Co", "Co", "Co", "Co", "Co", "Co", "Co", "Co", "Co", "Co", "Co", "Co", "Co", "Co", "Co", "Co", "Co", "Co", "Co", "Co", "Co", "Co", "Co", "Co", "Co", "Co", "Co", "Co", "Co", "Co", "Co", "Co", "Co", "Co", "Co", "Co", "Co", "Co", "Co", "Co", "Co", "Co", "Co", "Co", "Co", "Co", "Co", "Co", "Co", "Co", "Co", "Co", "C"], "cell": [[7.453895, -2.484632, 0.0], [2.484632, 7.453895, 0.0], [0.041411, -0.082821, 18.012229]], "positions": [[7.596658, 2.360752, 14.589358], [2.47955, 2.35756, 14.576442], [2.602955, 4.779618, 14.529058], [4.985222, 2.415931, 14.421332], [7.552644, -0.047092, 14.622271], [8.803031, 3.618831, 16.238896], [3.815723, 3.597854, 16.27051], [6.273017, 1.14648, 16.270962], [1.309823, 1.11202, 16.288853], [1.336367, 3.624172, 16.356292], [2.524164, 7.414915, 0.023539], [7.476903, -0.036957, 0.021403], [7.493597, 2.474368, 0.020965], [2.537953, 2.429022, 0.02386], [2.552975, 4.952625, 0.023032], [1.262761, 1.195839, 1.781468], [1.292245, 3.700934, 1.688901], [8.760294, 3.698941, 1.804335], [3.776588, 3.674574, 1.787142], [6.242734, 1.229328, 1.799648], [2.431703, 2.44305, 3.478142], [2.545334, 4.844244, 3.507498], [2.503715, 7.435231, 3.64748], [7.505334, 0.046635, 3.462911], [7.574038, 2.452412, 3.483342], [2.740097, 5.848503, 12.476552], [7.118342, -0.781414, 12.479557], [6.59298, 2.923626, 12.537169], [8.782168, 1.272377, 12.651148], [3.27879, 2.241722, 12.455685], [6.951361, 1.080595, 10.837007], [1.456098, 2.054234, 10.773831], [8.430284, 3.033542, 10.788797], [2.926471, 4.024886, 10.751747], [7.441942, -2.418558, 10.684133], [8.653187, 1.301676, 9.018425], [3.183715, 2.280924, 9.009245], [2.712951, 5.759072, 9.010368], [7.158489, -0.654392, 9.023742], [6.698861, 2.802723, 9.021904], [2.925297, 4.025306, 7.255258], [4.949175, 2.548544, 7.347142], [6.943075, 1.069073, 7.230913], [1.443435, 2.067424, 7.247877], [8.422701, 3.019497, 7.238583], [7.105931, -0.751654, 5.548345], [6.615684, 2.863209, 5.527252], [8.672063, 1.278037, 5.388306], [3.272152, 2.252635, 5.571654], [2.745134, 5.839898, 5.559337], [2.634677, -0.107383, 14.5603], [7.440241, 4.824472, 14.558574], [5.070403, -0.214476, 14.547592], [2.534528, 7.394147, 14.394669], [5.077217, 4.934524, 14.583824], [3.827681, 1.130156, 16.249877], [6.301724, -1.379096, 16.270044], [3.80061, 6.12121, 16.243114], [6.272628, 3.597545, 16.276581], [6.308148, 6.10568, 16.352315], [5.005633, 2.451365, 0.024558], [4.989963, 4.935802, 0.020387], [2.522238, -0.015508, 0.022069], [7.50474, 4.910601, 0.022048], [5.032943, -0.024949, 0.02535], [6.231694, 3.680802, 1.78155], [6.260606, 6.182601, 1.692337], [3.789853, 1.214581, 1.803279], [6.26078, -1.297771, 1.7854], [3.758455, 6.198869, 1.804168], [7.402218, 4.926718, 3.47897], [5.030575, -0.125104, 3.504976], [4.987702, 2.465209, 3.646219], [5.021593, 5.01593, 3.466578], [2.605657, -0.030314, 3.485861], [5.165891, 0.824042, 12.474418], [4.579148, 4.217425, 12.491513], [1.672969, 0.378202, 12.517353], [3.712153, -1.249425, 12.646628], [8.241488, 4.744737, 12.449864], [4.453972, 6.032656, 10.801879], [6.403462, 4.54883, 10.771995], [3.441992, 0.522274, 10.772595], [5.410163, -0.953765, 10.76815], [4.944071, 2.550235, 10.694581], [3.688508, -1.184843, 9.006993], [8.151119, 4.764505, 9.014017], [5.20406, 0.792579, 9.025365], [4.675344, 4.307034, 9.008532], [1.729371, 0.319805, 9.008125], [5.41337, -0.940341, 7.25794], [7.428159, -2.415194, 7.347426], [4.459095, 6.037978, 7.226462], [6.415825, 4.549716, 7.245532], [3.457617, 0.536273, 7.237638], [4.620252, 4.215657, 5.550275], [1.646096, 0.379179, 5.529806], [3.704922, -1.206573, 5.389113], [8.24146, 4.739224, 5.572752], [5.232336, 0.869635, 5.557026], [6.933434, 1.082091, 13.127202]]}, "relaxed_by_dft_angstrom": {"symbols": ["Co", "Co", "Co", "Co", "Co", "Co", "Co", "Co", "Co", "Co", "Co", "Co", "Co", "Co", "Co", "Co", "Co", "Co", "Co", "Co", "Co", "Co", "Co", "Co", "Co", "Co", "Co", "Co", "Co", "Co", "Co", "Co", "Co", "Co", "Co", "Co", "Co", "Co", "Co", "Co", "Co", "Co", "Co", "Co", "Co", "Co", "Co", "Co", "Co", "Co", "Co", "Co", "Co", "Co", "Co", "Co", "Co", "Co", "Co", "Co", "Co", "Co", "Co", "Co", "Co", "Co", "Co", "Co", "Co", "Co", "Co", "Co", "Co", "Co", "Co", "Co", "Co", "Co", "Co", "Co", "Co", "Co", "Co", "Co", "Co", "Co", "Co", "Co", "Co", "Co", "Co", "Co", "Co", "Co", "Co", "Co", "Co", "Co", "Co", "Co", "C"], "cell": [[7.453895, -2.484632, 0.0], [2.484632, 7.453895, 0.0], [0.041411, -0.082821, 18.012229]], "positions": [[7.589352, 2.3603, 14.598663], [2.493045, 2.368448, 14.579624], [2.607051, 4.784668, 14.524632], [4.993083, 2.422887, 14.412804], [7.575, -0.068255, 14.643576], [8.806356, 3.620931, 16.242701], [3.821331, 3.602148, 16.273774], [6.281459, 1.145998, 16.28154], [1.317103, 1.115943, 16.294163], [1.337824, 3.631233, 16.362048], [2.52221, 7.42249, 0.026433], [7.482091, -0.032315, 0.026881], [7.495123, 2.47995, 0.026187], [2.542959, 2.436055, 0.025494], [2.554027, 4.959869, 0.025751], [1.262944, 1.205296, 1.783664], [1.291089, 3.708065, 1.690053], [8.757995, 3.708259, 1.805742], [3.776063, 3.683706, 1.787652], [6.241859, 1.238003, 1.803148], [2.434862, 2.45208, 3.479174], [2.541509, 4.855376, 3.501939], [2.502308, 7.446583, 3.649992], [7.505101, 0.053443, 3.463741], [7.567522, 2.461764, 3.48228], [2.733002, 5.835943, 12.469025], [7.098142, -0.774733, 12.47053], [6.58365, 2.907663, 12.515624], [8.763737, 1.248846, 12.639401], [3.269767, 2.24923, 12.454211], [6.943249, 1.074909, 10.809762], [1.449212, 2.060579, 10.785124], [8.427839, 3.018989, 10.799605], [2.928799, 4.020031, 10.755077], [7.439131, -2.423483, 10.683045], [8.65788, 1.293335, 9.012743], [3.182465, 2.278822, 9.008863], [2.712909, 5.752593, 9.009044], [7.160154, -0.662563, 9.017265], [6.699381, 2.798405, 9.013322], [2.929791, 4.016125, 7.253226], [4.948087, 2.541146, 7.34778], [6.944882, 1.059939, 7.23033], [1.445338, 2.058795, 7.247611], [8.426403, 3.010717, 7.241943], [7.107717, -0.756034, 5.547383], [6.622998, 2.847622, 5.536557], [8.680187, 1.270262, 5.387328], [3.27193, 2.245918, 5.570327], [2.744225, 5.827954, 5.561876], [2.629224, -0.098943, 14.563218], [7.445432, 4.825256, 14.556416], [5.086119, -0.210381, 14.53435], [2.535782, 7.38437, 14.395869], [5.078587, 4.938679, 14.587902], [3.835556, 1.13654, 16.246864], [6.302446, -1.37858, 16.271167], [3.803338, 6.123706, 16.245939], [6.275546, 3.603216, 16.278611], [6.309622, 6.114661, 16.351192], [5.007056, 2.458437, 0.025253], [4.994521, 4.944553, 0.020877], [2.524196, -0.012092, 0.024041], [7.504997, 4.918395, 0.023252], [5.03351, -0.017875, 0.026949], [6.229799, 3.690732, 1.784273], [6.259123, 6.190173, 1.695307], [3.789738, 1.222678, 1.804359], [6.259015, -1.289922, 1.785401], [3.756608, 6.20901, 1.804494], [7.402999, 4.935976, 3.480541], [5.030601, -0.1132, 3.503383], [4.987035, 2.476679, 3.650894], [5.018167, 5.024422, 3.467992], [2.600816, -0.02137, 3.48466], [5.144356, 0.821488, 12.438724], [4.580514, 4.222713, 12.494706], [1.665272, 0.372844, 12.514736], [3.703656, -1.247898, 12.647126], [8.236945, 4.741943, 12.448916], [4.453136, 6.026534, 10.802284], [6.406802, 4.550169, 10.770125], [3.431065, 0.522158, 10.768596], [5.407571, -0.956616, 10.765797], [4.946376, 2.553754, 10.690645], [3.688548, -1.191937, 9.002971], [8.153927, 4.758891, 9.012468], [5.195367, 0.787201, 9.015507], [4.679409, 4.303708, 9.004883], [1.726338, 0.311382, 9.005888], [5.416578, -0.951036, 7.258606], [7.427957, -2.42534, 7.343197], [4.460713, 6.030661, 7.224438], [6.419012, 4.542591, 7.243471], [3.460168, 0.53005, 7.23743], [4.627809, 4.210186, 5.549487], [1.651422, 0.367543, 5.535793], [3.713987, -1.212461, 5.387241], [8.241944, 4.728621, 5.570738], [5.230099, 0.859877, 5.563831], [6.91555, 1.08424, 13.175976]]}}, {"cell": "Σ5(100) twist boundary with one C", "site": "interstitial, 6 neighbours at 1.84–1.92 Å and the next at 3.07", "energy_from_the_grain_eV": -0.317, "dft_version": "0.2.0", "k_mesh": [4, 4, 2], "energy_eV": -513396.05742880487, "stress_GPa": [[1.1385, -0.0033, 0.0477], [-0.0033, 1.1432, -0.0937], [0.0477, -0.0937, -0.2335]], "total_site_moment_bohr_magnetons": 193.18, "start_made_by": "relaxation in the learned potential PET-OMat", "start_angstrom": {"symbols": ["Co", "Co", "Co", "Co", "Co", "Co", "Co", "Co", "Co", "Co", "Co", "Co", "Co", "Co", "Co", "Co", "Co", "Co", "Co", "Co", "Co", "Co", "Co", "Co", "Co", "Co", "Co", "Co", "Co", "Co", "Co", "Co", "Co", "Co", "Co", "Co", "Co", "Co", "Co", "Co", "Co", "Co", "Co", "Co", "Co", "Co", "Co", "Co", "Co", "Co", "Co", "Co", "Co", "Co", "Co", "Co", "Co", "Co", "Co", "Co", "Co", "Co", "Co", "Co", "Co", "Co", "Co", "Co", "Co", "Co", "Co", "Co", "Co", "Co", "Co", "Co", "Co", "Co", "Co", "Co", "Co", "Co", "Co", "Co", "Co", "Co", "Co", "Co", "Co", "Co", "Co", "Co", "Co", "Co", "Co", "Co", "Co", "Co", "Co", "Co", "C"], "cell": [[7.453895, -2.484632, 0.0], [2.484632, 7.453895, 0.0], [0.041411, -0.082821, 18.012229]], "positions": [[7.578365, 2.419207, 14.57076], [2.433395, 2.410029, 14.567936], [2.544161, 4.811654, 14.553314], [4.99977, 2.439709, 14.401236], [7.505621, 0.020256, 14.582032], [8.76297, 3.669588, 16.24257], [3.779618, 3.639251, 16.257266], [6.243124, 1.198175, 16.246236], [1.264527, 1.164515, 16.261672], [1.291675, 3.665557, 16.362095], [2.486668, 7.468225, 0.008744], [7.43214, 0.007843, 0.0074], [7.448973, 2.524944, 0.00756], [2.499287, 2.473197, 0.008273], [2.515005, 4.996569, 0.008687], [1.222191, 1.24752, 1.772925], [1.247265, 3.741122, 1.665619], [8.724161, 3.749178, 1.776177], [3.740177, 3.717482, 1.773581], [6.207752, 1.280693, 1.775531], [2.399817, 2.496153, 3.455463], [2.49032, 4.892959, 3.456081], [2.488302, 7.46806, 3.62866], [7.457635, 0.101437, 3.455323], [7.547414, 2.498025, 3.455976], [2.787307, 5.785666, 12.499469], [7.147275, -0.804564, 12.50252], [6.65296, 2.809519, 12.516778], [8.710314, 1.228092, 12.670093], [3.306427, 2.199108, 12.488515], [6.984843, 1.017236, 10.827434], [1.483083, 2.018432, 10.813481], [8.464602, 2.96673, 10.823807], [2.963284, 3.973507, 10.809227], [7.466147, -2.473101, 10.711562], [8.699761, 1.254201, 9.034529], [3.208029, 2.23377, 9.042223], [2.752201, 5.699351, 9.04256], [7.196156, -0.702808, 9.041693], [6.744728, 2.758488, 9.041707], [2.963272, 3.948872, 7.248696], [4.974944, 2.49861, 7.356611], [6.98563, 1.04854, 7.246574], [1.455315, 2.026121, 7.248732], [8.494169, 2.971229, 7.246739], [7.155318, -0.781573, 5.52933], [6.662364, 2.803475, 5.527774], [8.701029, 1.256591, 5.37387], [3.286058, 2.196047, 5.528875], [2.794726, 5.780335, 5.527772], [2.610695, -0.064309, 14.56572], [7.402089, 4.893098, 14.563476], [5.030109, -0.158568, 14.54895], [2.515272, 7.409971, 14.401111], [5.020303, 4.990275, 14.577286], [3.793924, 1.182499, 16.242641], [6.261715, -1.330785, 16.257135], [3.761283, 6.168149, 16.245395], [6.233044, 3.651804, 16.261609], [6.261, 6.150209, 16.357759], [4.971251, 2.499046, 0.008746], [4.952099, 4.979476, 0.01059], [2.481999, 0.035726, 0.010679], [7.466064, 4.962348, 0.011653], [4.995009, 0.024551, 0.011873], [6.192879, 3.733519, 1.779372], [6.21645, 6.225885, 1.686572], [3.753467, 1.263497, 1.782264], [6.223421, -1.250541, 1.77997], [3.724213, 6.248554, 1.782115], [7.376984, 4.969444, 3.467516], [4.986052, -0.068377, 3.468107], [4.972631, 2.498844, 3.628319], [4.961584, 5.063789, 3.46779], [2.570767, 0.025264, 3.468265], [5.268626, 0.815299, 12.494912], [4.665393, 4.165389, 12.497754], [1.684501, 0.320552, 12.511801], [3.741593, -1.256256, 12.656247], [8.274957, 4.687041, 12.483595], [4.495066, 5.984534, 10.815396], [6.454134, 4.497989, 10.801017], [3.493468, 0.487221, 10.812003], [5.453052, -0.993953, 10.797094], [4.981459, 2.495851, 10.711829], [3.729463, -1.230992, 9.081407], [8.217342, 4.70101, 9.053115], [5.253304, 0.769468, 9.052413], [4.69465, 4.226256, 9.052713], [1.735647, 0.291493, 9.05149], [5.555948, -0.961729, 7.249662], [7.459895, -2.470723, 7.356163], [4.392732, 5.957474, 7.248799], [6.4854, 4.400517, 7.250948], [3.464246, 0.594809, 7.248108], [4.650551, 4.124479, 5.52551], [1.630812, 0.340045, 5.524229], [3.731829, -1.230699, 5.290134], [8.318065, 4.65841, 5.525099], [5.298742, 0.872647, 5.524562], [3.731437, -1.228091, 7.173578]]}, "relaxed_by_dft_angstrom": {"symbols": ["Co", "Co", "Co", "Co", "Co", "Co", "Co", "Co", "Co", "Co", "Co", "Co", "Co", "Co", "Co", "Co", "Co", "Co", "Co", "Co", "Co", "Co", "Co", "Co", "Co", "Co", "Co", "Co", "Co", "Co", "Co", "Co", "Co", "Co", "Co", "Co", "Co", "Co", "Co", "Co", "Co", "Co", "Co", "Co", "Co", "Co", "Co", "Co", "Co", "Co", "Co", "Co", "Co", "Co", "Co", "Co", "Co", "Co", "Co", "Co", "Co", "Co", "Co", "Co", "Co", "Co", "Co", "Co", "Co", "Co", "Co", "Co", "Co", "Co", "Co", "Co", "Co", "Co", "Co", "Co", "Co", "Co", "Co", "Co", "Co", "Co", "Co", "Co", "Co", "Co", "Co", "Co", "Co", "Co", "Co", "Co", "Co", "Co", "Co", "Co", "C"], "cell": [[7.453895, -2.484632, 0.0], [2.484632, 7.453895, 0.0], [0.041411, -0.082821, 18.012229]], "positions": [[7.57344, 2.424361, 14.570409], [2.435944, 2.411831, 14.565891], [2.542615, 4.820332, 14.553223], [4.998695, 2.440431, 14.39918], [7.500372, 0.020675, 14.580325], [8.762251, 3.673386, 16.242736], [3.777806, 3.641255, 16.254883], [6.241089, 1.202573, 16.24612], [1.261602, 1.167634, 16.258785], [1.28945, 3.667855, 16.355306], [2.485456, 7.471992, 0.007553], [7.433781, 0.015143, 0.006518], [7.451511, 2.525023, 0.00696], [2.492994, 2.479926, 0.007471], [2.509696, 4.994954, 0.008113], [1.213313, 1.252282, 1.773765], [1.245375, 3.744334, 1.678756], [8.730376, 3.752489, 1.774537], [3.738007, 3.713302, 1.77366], [6.207015, 1.291925, 1.774626], [2.387934, 2.478033, 3.4711], [2.511015, 4.885733, 3.470258], [2.488215, 7.469863, 3.633118], [7.432702, 0.117435, 3.47239], [7.558127, 2.525618, 3.471518], [2.782549, 5.782467, 12.49695], [7.15528, -0.806941, 12.500713], [6.655632, 2.798742, 12.5136], [8.710325, 1.226959, 12.671434], [3.308229, 2.202085, 12.48686], [6.984935, 1.013929, 10.823593], [1.485273, 2.013888, 10.811708], [8.466046, 2.965302, 10.819835], [2.966885, 3.970873, 10.807363], [7.467003, -2.476483, 10.70693], [8.702407, 1.250148, 9.032144], [3.211308, 2.239395, 9.045561], [2.744627, 5.696826, 9.04532], [7.208539, -0.708199, 9.044693], [6.744701, 2.744885, 9.044193], [2.961335, 3.943595, 7.248807], [4.975967, 2.494714, 7.355943], [6.990812, 1.04471, 7.247664], [1.456865, 2.024768, 7.248828], [8.49654, 2.964394, 7.247723], [7.176842, -0.793034, 5.542589], [6.655924, 2.778888, 5.543272], [8.702275, 1.25414, 5.380928], [3.294732, 2.21104, 5.541262], [2.775736, 5.78441, 5.541852], [2.603441, -0.063573, 14.568122], [7.406423, 4.899803, 14.564741], [5.023778, -0.148143, 14.551848], [2.514006, 7.410137, 14.399111], [5.018996, 4.988717, 14.578498], [3.789611, 1.186665, 16.243279], [6.260353, -1.32476, 16.255481], [3.758741, 6.168696, 16.246553], [6.233994, 3.654542, 16.259405], [6.258655, 6.152548, 16.357239], [4.970101, 2.502692, 0.007554], [4.951043, 4.978642, 0.007983], [2.476425, 0.038375, 0.008405], [7.468009, 4.966479, 0.008903], [4.992307, 0.031488, 0.009535], [6.201203, 3.736263, 1.776779], [6.214638, 6.228956, 1.671608], [3.742382, 1.268457, 1.777762], [6.223223, -1.237211, 1.776814], [3.721666, 6.242514, 1.777703], [7.396539, 5.00061, 3.445949], [4.957662, -0.044143, 3.445201], [4.973272, 2.500471, 3.633179], [4.986032, 5.047307, 3.447049], [2.549551, 0.002827, 3.446342], [5.269661, 0.809894, 12.491366], [4.670375, 4.166831, 12.494853], [1.689516, 0.314766, 12.507778], [3.741354, -1.256567, 12.65384], [8.272818, 4.684897, 12.480872], [4.493311, 5.984252, 10.822365], [6.453349, 4.49141, 10.808821], [3.497628, 0.487628, 10.81824], [5.45855, -0.999284, 10.804118], [4.982509, 2.492572, 10.706951], [3.731288, -1.235122, 9.09985], [8.208033, 4.707641, 9.045223], [5.245257, 0.754759, 9.044935], [4.707068, 4.233821, 9.044656], [1.748436, 0.276822, 9.044251], [5.557839, -0.970826, 7.245303], [7.460935, -2.474711, 7.355954], [4.394435, 5.959425, 7.244316], [6.480898, 4.397423, 7.24558], [3.472569, 0.591523, 7.243934], [4.660359, 4.155915, 5.531813], [1.666234, 0.326384, 5.532202], [3.732549, -1.22943, 5.298861], [8.284305, 4.663669, 5.530994], [5.291928, 0.835306, 5.531546], [3.734092, -1.232612, 7.175552]]}}, {"cell": "Σ5(100) twist boundary with one C", "site": "interstitial, 6 neighbours at 1.85–1.88 Å and the next at 3.02", "energy_from_the_grain_eV": -0.112, "dft_version": "0.2.0", "k_mesh": [4, 4, 2], "energy_eV": -513395.8541310783, "stress_GPa": [[1.1879, -0.0065, 0.0697], [-0.0065, 1.1556, -0.1264], [0.0697, -0.1264, -0.1543]], "total_site_moment_bohr_magnetons": 192.99, "start_made_by": "relaxation in the learned potential PET-OMat", "start_angstrom": {"symbols": ["Co", "Co", "Co", "Co", "Co", "Co", "Co", "Co", "Co", "Co", "Co", "Co", "Co", "Co", "Co", "Co", "Co", "Co", "Co", "Co", "Co", "Co", "Co", "Co", "Co", "Co", "Co", "Co", "Co", "Co", "Co", "Co", "Co", "Co", "Co", "Co", "Co", "Co", "Co", "Co", "Co", "Co", "Co", "Co", "Co", "Co", "Co", "Co", "Co", "Co", "Co", "Co", "Co", "Co", "Co", "Co", "Co", "Co", "Co", "Co", "Co", "Co", "Co", "Co", "Co", "Co", "Co", "Co", "Co", "Co", "Co", "Co", "Co", "Co", "Co", "Co", "Co", "Co", "Co", "Co", "Co", "Co", "Co", "Co", "Co", "Co", "Co", "Co", "Co", "Co", "Co", "Co", "Co", "Co", "Co", "Co", "Co", "Co", "Co", "Co", "C"], "cell": [[7.453895, -2.484632, 0.0], [2.484632, 7.453895, 0.0], [0.041411, -0.082821, 18.012229]], "positions": [[7.51836, 2.398888, 14.591649], [2.375298, 2.39227, 14.549068], [2.476604, 4.813846, 14.563981], [4.966307, 2.448133, 14.404025], [7.437723, 0.020327, 14.582692], [8.701999, 3.663658, 16.245216], [3.717499, 3.632615, 16.250824], [6.183828, 1.192169, 16.265362], [1.206323, 1.162585, 16.26868], [1.235848, 3.649405, 16.365063], [2.425034, 7.463611, 0.015466], [7.373378, -0.001949, 0.01448], [7.393326, 2.514999, 0.014898], [2.443005, 2.468114, 0.015484], [2.451275, 4.985462, 0.016083], [1.166047, 1.242971, 1.779879], [1.191948, 3.723935, 1.678293], [8.661842, 3.744641, 1.788985], [3.679408, 3.712207, 1.796852], [6.146813, 1.27075, 1.7718], [2.342175, 2.473512, 3.490963], [2.426397, 4.896752, 3.464653], [2.451198, 7.472955, 3.632336], [7.386791, 0.096941, 3.471951], [7.486097, 2.47899, 3.448863], [2.851025, 5.793722, 12.522495], [7.215662, -0.806435, 12.491763], [6.710729, 2.824314, 12.513074], [8.731149, 1.231307, 12.67014], [3.363437, 2.198743, 12.500572], [7.043613, 1.017915, 10.814958], [1.527708, 1.993237, 10.811017], [8.498627, 2.994918, 10.839378], [3.011474, 3.973614, 10.887795], [7.512717, -2.473689, 10.716489], [8.661367, 1.236808, 9.020996], [3.312547, 2.132173, 9.021598], [2.783072, 5.807855, 9.020521], [7.254203, -0.735555, 9.021083], [6.796397, 2.768614, 9.021075], [3.013398, 3.977023, 7.144629], [5.064535, 2.480814, 7.313769], [7.042448, 1.022407, 7.234228], [1.5282, 2.000123, 7.226955], [8.498638, 3.001087, 7.206536], [7.222251, -0.796308, 5.550695], [6.702617, 2.823863, 5.54037], [8.719575, 1.261389, 5.370831], [3.359882, 2.194418, 5.527454], [2.858891, 5.8041, 5.515793], [2.549668, -0.082098, 14.59246], [7.340366, 4.873502, 14.549258], [4.961659, -0.15615, 14.570506], [2.477637, 7.415278, 14.408767], [4.950272, 4.995088, 14.578092], [3.734607, 1.181695, 16.245591], [6.201666, -1.339269, 16.252967], [3.697336, 6.161842, 16.264803], [6.173373, 3.647308, 16.268647], [6.203485, 6.133648, 16.365666], [4.90959, 2.49551, 0.015398], [4.887712, 4.967832, 0.014911], [2.424479, 0.031012, 0.014934], [7.410836, 4.951164, 0.015618], [4.935833, 0.016075, 0.015768], [6.133034, 3.7273, 1.780319], [6.159927, 6.208476, 1.677883], [3.694327, 1.262563, 1.788294], [6.163597, -1.259465, 1.794127], [3.66055, 6.240754, 1.772949], [7.307748, 4.95484, 3.490362], [4.912011, -0.073296, 3.458934], [4.939999, 2.504211, 3.636776], [4.8999, 5.072163, 3.476676], [2.517972, -0.001319, 3.448273], [5.356784, 0.81702, 12.529696], [4.743435, 4.170113, 12.484978], [1.735261, 0.329629, 12.514571], [3.778756, -1.238127, 12.668924], [8.322724, 4.702906, 12.496497], [4.565556, 6.021521, 10.828557], [6.51272, 4.523226, 10.800228], [3.566069, 0.493835, 10.828076], [5.511014, -0.983316, 10.803875], [5.070391, 2.477735, 10.728478], [3.791683, -1.189217, 9.021638], [8.224784, 4.731572, 9.021631], [5.326465, 0.744132, 9.021795], [4.870024, 4.281445, 9.019045], [1.816101, 0.275631, 9.021135], [5.51105, -0.979575, 7.229567], [7.507133, -2.469678, 7.325685], [4.565919, 6.025283, 7.220787], [6.514446, 4.529906, 7.237826], [3.566238, 0.500387, 7.218981], [4.750455, 4.180386, 5.55594], [1.727905, 0.328513, 5.539134], [3.768813, -1.207938, 5.372513], [8.319926, 4.698992, 5.532307], [5.363707, 0.827415, 5.509633], [3.045839, 3.976589, 9.015918]]}, "relaxed_by_dft_angstrom": {"symbols": ["Co", "Co", "Co", "Co", "Co", "Co", "Co", "Co", "Co", "Co", "Co", "Co", "Co", "Co", "Co", "Co", "Co", "Co", "Co", "Co", "Co", "Co", "Co", "Co", "Co", "Co", "Co", "Co", "Co", "Co", "Co", "Co", "Co", "Co", "Co", "Co", "Co", "Co", "Co", "Co", "Co", "Co", "Co", "Co", "Co", "Co", "Co", "Co", "Co", "Co", "Co", "Co", "Co", "Co", "Co", "Co", "Co", "Co", "Co", "Co", "Co", "Co", "Co", "Co", "Co", "Co", "Co", "Co", "Co", "Co", "Co", "Co", "Co", "Co", "Co", "Co", "Co", "Co", "Co", "Co", "Co", "Co", "Co", "Co", "Co", "Co", "Co", "Co", "Co", "Co", "Co", "Co", "Co", "Co", "Co", "Co", "Co", "Co", "Co", "Co", "C"], "cell": [[7.453895, -2.484632, 0.0], [2.484632, 7.453895, 0.0], [0.041411, -0.082821, 18.012229]], "positions": [[7.516379, 2.410322, 14.591457], [2.387046, 2.402667, 14.547976], [2.472368, 4.832815, 14.56357], [4.973355, 2.446228, 14.402265], [7.434459, 0.023841, 14.581369], [8.706682, 3.672198, 16.249443], [3.720265, 3.641789, 16.245742], [6.189203, 1.200268, 16.268863], [1.212604, 1.17154, 16.26542], [1.238553, 3.657253, 16.360261], [2.43267, 7.473831, 0.014718], [7.37948, 0.005057, 0.013888], [7.397895, 2.520963, 0.01435], [2.446131, 2.478871, 0.01481], [2.452171, 4.991138, 0.01536], [1.172424, 1.25242, 1.782516], [1.195449, 3.733358, 1.681435], [8.667229, 3.753405, 1.784495], [3.68357, 3.72191, 1.800017], [6.152531, 1.280252, 1.769522], [2.356053, 2.484577, 3.490997], [2.424732, 4.912028, 3.465893], [2.461762, 7.472672, 3.631925], [7.385621, 0.102772, 3.474487], [7.485081, 2.491875, 3.450952], [2.860312, 5.786417, 12.518617], [7.212972, -0.814441, 12.492337], [6.704802, 2.813874, 12.508798], [8.714831, 1.227662, 12.682404], [3.359905, 2.189063, 12.491868], [7.03285, 1.011338, 10.811985], [1.522218, 1.989408, 10.8062], [8.496861, 2.983704, 10.837569], [2.994592, 3.962455, 10.897342], [7.509143, -2.478581, 10.712809], [8.651034, 1.224613, 9.021266], [3.310135, 2.130672, 9.02421], [2.787815, 5.801103, 9.020511], [7.250515, -0.751015, 9.020625], [6.803586, 2.761698, 9.02089], [2.994745, 3.964397, 7.134435], [5.054407, 2.479788, 7.332276], [7.03162, 1.013873, 7.236515], [1.52195, 1.994025, 7.231673], [8.495964, 2.989115, 7.208268], [7.218567, -0.805655, 5.550398], [6.696839, 2.811353, 5.546208], [8.705468, 1.256275, 5.359184], [3.352139, 2.184666, 5.536028], [2.862939, 5.795094, 5.522006], [2.551257, -0.073127, 14.590282], [7.350784, 4.885903, 14.554799], [4.961449, -0.136399, 14.574309], [2.486913, 7.413252, 14.409436], [4.945747, 4.998075, 14.570631], [3.738592, 1.19024, 16.248226], [6.205896, -1.329681, 16.250083], [3.703811, 6.168306, 16.267099], [6.177272, 3.65657, 16.265708], [6.206149, 6.141372, 16.360416], [4.915585, 2.506298, 0.014532], [4.892246, 4.97453, 0.013831], [2.429101, 0.037401, 0.0144], [7.413878, 4.961462, 0.014858], [4.936088, 0.022537, 0.015264], [6.137571, 3.737371, 1.782329], [6.162987, 6.21756, 1.680835], [3.698904, 1.271678, 1.785507], [6.168742, -1.249586, 1.795545], [3.667277, 6.248088, 1.771479], [7.32013, 4.967971, 3.484024], [4.912763, -0.05633, 3.454636], [4.948081, 2.505978, 3.639548], [4.898738, 5.07771, 3.485379], [2.519542, 0.009194, 3.45205], [5.351404, 0.812562, 12.523665], [4.754383, 4.160321, 12.477557], [1.732654, 0.325801, 12.511635], [3.769749, -1.246753, 12.674375], [8.323902, 4.689019, 12.497315], [4.560451, 6.008093, 10.812921], [6.519295, 4.515834, 10.797393], [3.560324, 0.482358, 10.829701], [5.50754, -0.99454, 10.806996], [5.061047, 2.477329, 10.709152], [3.792652, -1.193991, 9.020692], [8.222665, 4.727238, 9.021519], [5.323864, 0.73033, 9.021504], [4.864408, 4.279575, 9.020239], [1.81537, 0.26739, 9.020588], [5.507187, -0.991223, 7.227804], [7.501968, -2.476125, 7.328682], [4.56021, 6.011001, 7.235275], [6.519476, 4.521775, 7.241165], [3.560626, 0.488779, 7.217831], [4.758873, 4.171294, 5.564652], [1.726318, 0.320653, 5.544426], [3.762245, -1.218726, 5.367538], [8.316078, 4.68684, 5.532069], [5.356779, 0.82078, 5.515306], [3.040573, 3.964355, 9.015792]]}}], "run_times": ["r²SCAN equation of state in the DFT code (1 atoms): 20 s on 16 vCPUs (Intel Xeon).", "vibrations with the learned potential PET-OMat (108 atoms): 93 s on 16 vCPUs (AMD EPYC).", "search for sites, and vibrations, with the learned potential PET-OMat, 4 runs (88 to 108 atoms): 160 to 366 s each on 16 vCPUs (AMD EPYC, Intel Xeon).", "r²SCAN relaxation, 2 runs (108 to 109 atoms): 507 to 835 s each on 16 vCPUs (AMD EPYC).", "search for the boundary's structure with the learned potential PET-OMat, 3 runs (88 to 100 atoms): 51 to 63 s each on 16 vCPUs (AMD EPYC).", "r²SCAN relaxation, 13 runs (88 to 101 atoms): 666 to 6,769 s each on 60 vCPUs (AMD EPYC, Intel Xeon)."]}